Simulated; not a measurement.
{"material": "Rh in hcp Co at 600 K", "family": "solutes at the grain boundaries of liners, plugs and other chip metals", "design": {"metal": "hcp Co", "solute": "Rh", "kelvin": 600}, "subject": "A solute's segregation to high-angle grain boundaries of a metal", "method": "The DFT code: r²SCAN with PAW at 420 eV and Gaussian smearing of 0.2 eV, extrapolated to none, with spin where the host is Co, and a starting spin on solutes that may keep one. One solute lies in a crystal of 96 to 128 atoms, or at one of three high-angle boundaries in a periodic bicrystal of 80 to 112. The learned potential PET-OMat (or PET-MAD, for Ti, and for O and F in Co, Mo and W) picks up to four sites at each, and DFT relaxes them. The boundaries' widths, the harmonic vibrations and the thermal expansion come from such a potential. White and Coghlan's isotherm combines the sites. Each energy is corrected, from DFT's stress, for the strain that the cell would release if the grain could swell or the boundary widen. The boundary's stiffness is the potential's.", "check_against_measurements": {"summary": "No usable free energy of one solute was found measured in any of these metals, so the checks are on others. On fourteen pairs in Cu, Ni, Al, Pt and Nb, the change between two solutes was 0.28 eV off, against 0.46 for predicting no change, and on ten in Fe it was 0.55 against 0.35, mostly since P and S were 1.1 and 0.7 eV too strong, with nearly every large change in the right direction. The measured values were about 0.6 of ours, so the error grows with the strength. Four pairs in hcp metals were checked, which is too few for a verdict. Ca and Y in Mg (−0.37 and −0.25 eV) were near the −0.32 and −0.27 that we derived from single boundaries' profiles (Mouhib 2024, whose own value from the peak is about −0.16, and Robson 2016). Co and Cr in Zr were too strong by 1.2 and 0.5 eV, against tracer diffusion's −0.07 and 0 (Corvalán Moya 2007), and the cause is unchecked. In an as-grown Ru film, which needn't be at equilibrium, one impurity that segregates in our calculation wasn't enriched at the boundaries (Wang and co-workers). Nothing checks the deepest site or the added volume, and the clean boundaries' energies, which the reports print, failed a check against hot metals, by threefold in W and Mo.", "properties": {"free energy of segregation to the boundaries": {"bar": "unchecked", "least_change_taken_as_resolved": "0.7 eV"}}, "failed": {"a clean boundary's energy": "an error in a change of 0.60 in the logarithm, against a bar of 0.30 and 0.50 for predicting no change"}}, "limits": "Three ordered boundaries stand for a polycrystal's. The sites fill independently, so solutes neither attract nor repel one another, beyond their own images 5 to 10 Å away. Whether the solute would dissolve or precipitate isn't tested. A site is set aside if the boundary rebuilds around it and stays so without the solute. In the small cell one grain can slide about 1 Å towards a solute. Such sites are kept, and their number is rough. A solute with no preference comes out near −0.05 eV, since the sites that are counted can make several monolayers. The boundaries in Ti, hcp Co and Au include twins or other boundaries of low energy, since some that are more general rebuild in the potential. r²SCAN in the DFT code gives hcp Co a fault of −75 mJ/m², against a measured 27 (Korner 1983), and magnetises Pd, which is held nonmagnetic here. The causes are unchecked. A solute with spin starts from one state in each cell, and no lower one is sought. In test cells of non-magnetic metals, of which only Cu's had a grain boundary, other starts lowered none by more than 0.13 eV, except Co in Au (0.7 eV). At the twist boundaries of Ti and hcp Co, the k-mesh lacks some of the cell's symmetry along its long axis, which the DFT code may warn of. The effect wasn't measured.", "values": [{"property": "volume that one dissolved atom adds", "value": 4.287, "unit": "Å³"}, {"property": "free energy of segregation to the boundaries", "value": -0.155, "unit": "eV"}, {"property": "segregation energy at the deepest site that was calculated", "value": -0.246, "unit": "eV"}], "free_energy_of_segregation_eV_by_kelvin": {"400": -0.151, "500": -0.152, "600": -0.155, "700": -0.16, "800": -0.165, "900": -0.172}, "report": "Co is hcp here, with a = 2.471 Å, c = 4.017 Å and a bulk modulus of 233 GPa, and is ferromagnetic, with 1.88 µB an atom.\nIn the grain, Rh (in place of one Co, 12 neighbours at 2.51–2.52 Å and the next at 3.49, +0.8 µB) changes the volume by +4.29 Å³, or +40% of one Co atom's. The learned potential PET-OMat relaxed that cell, and r²SCAN relaxed it further.\nThe energy to move one Rh from the grain to each site, without vibrations, so that a negative one attracts it. The learned potential PET-OMat picked and first relaxed these sites, and r²SCAN in the DFT code relaxed them further wherever its forces asked for that. A site's number names a place in that clean boundary, and is the same for every solute in this metal. Its count can take in other sites that are nearly alike.\n  (11-22) twin, clean 0.46 J/m² at 0 K:\n    -0.22 eV, counted as 9.9 sites/nm² (in place of one Co, 0.0 Å from site 3, with like sites only 2.48 Å apart, 12 neighbours at 2.52–2.58 Å and the next at 3.43, +0.8 µB)\n    -0.08 eV, counted as 19.8 sites/nm² (in place of one Co, 0.1 Å from site 1, with like sites only 2.31 Å apart, 11 neighbours at 2.39–2.59 Å and the next at 3.18, +0.8 µB)\n    -0.04 eV, counted as 19.8 sites/nm² (in place of one Co, 0.0 Å from site 2, with like sites only 2.46 Å apart, 12 neighbours at 2.48–2.55 Å and the next at 3.42, +0.8 µB)\n    Sites set aside, since the metal stayed rebuilt in the potential once the solute was gone: 2.\n  (10-13) twin, clean 0.31 J/m² at 0 K:\n    -0.25 eV, counted as 5.3 sites/nm² (in place of one Co, 0.0 Å from site 4, with like sites only 2.47 Å apart, 12 neighbours at 2.51–2.58 Å and the next at 3.48, +0.8 µB)\n    -0.09 eV, counted as 21.4 sites/nm² (in place of one Co, 0.0 Å from site 7, with like sites only 2.45 Å apart, 12 neighbours at 2.46–2.59 Å and the next at 3.43, +0.8 µB)\n    -0.01 eV, counted as 21.4 sites/nm² (in place of one Co, 0.0 Å from site 9, with like sites only 2.47 Å apart, 12 neighbours at 2.49–2.53 Å and the next at 3.45, +0.7 µB)\n  Σ7(0001) twist, clean 0.39 J/m² at 0 K:\n    +0.08 eV, counted as 16.2 sites/nm² (in place of one Co, 0.1 Å from site 1, with like sites only 2.26 Å apart, 13 neighbours at 2.34–3.05 Å and the next at 3.43, +0.8 µB)\n    +0.11 eV, counted as 16.2 sites/nm² (in place of one Co, 0.1 Å from site 2, with like sites only 2.35 Å apart, 13 neighbours at 2.42–3.03 Å and the next at 3.49, +0.8 µB)\n    +0.13 eV, counted as 43.2 sites/nm² (in place of one Co, 0.0 Å from site 3, 12 neighbours at 2.46–2.54 Å and the next at 3.47, +0.8 µB)\n    Sites set aside, since the metal stayed rebuilt in the potential once the solute was gone: 1.\nTo the three boundaries together, at 600 K and a quarter of a monolayer, the free energy of segregation is -0.16 eV. It would be -0.15 without the vibrations and thermal expansion, which are the learned potential's, on the structures that it relaxed.", "cells": [{"cell": "clean grain", "dft_version": "0.2.0", "k_mesh": [7, 7, 5], "energy_eV": -492626.2541884353, "stress_GPa": [[-0.0817, 0.0, -0.0], [0.0, -0.0817, -0.0], [-0.0, -0.0, -0.3744]], "total_site_moment_bohr_magnetons": 180.86, "start_made_by": "the ideal lattice", "start_angstrom": {"symbols": ["Co", "Co", "Co", "Co", "Co", "Co", "Co", "Co", "Co", "Co", "Co", "Co", "Co", "Co", "Co", "Co", "Co", "Co", "Co", "Co", "Co", "Co", "Co", "Co", "Co", "Co", "Co", "Co", "Co", "Co", "Co", "Co", "Co", "Co", "Co", "Co", "Co", "Co", "Co", "Co", "Co", "Co", "Co", "Co", "Co", "Co", "Co", "Co", "Co", "Co", "Co", "Co", "Co", "Co", "Co", "Co", "Co", "Co", "Co", "Co", "Co", "Co", "Co", "Co", "Co", "Co", "Co", "Co", "Co", "Co", "Co", "Co", "Co", "Co", "Co", "Co", "Co", "Co", "Co", "Co", "Co", "Co", "Co", "Co", "Co", "Co", "Co", "Co", "Co", "Co", "Co", "Co", "Co", "Co", "Co", "Co"], "cell": [[9.8848, 0.0, 0.0], [-4.9424, 8.560488, 0.0], [0.0, 0.0, 12.0507]], "positions": [[0.0, 0.0, 0.0], [0.0, 1.426748, 2.00845], [0.0, 0.0, 4.0169], [0.0, 1.426748, 6.02535], [0.0, 0.0, 8.0338], [0.0, 1.426748, 10.04225], [-1.2356, 2.140122, 0.0], [-1.2356, 3.56687, 2.00845], [-1.2356, 2.140122, 4.0169], [-1.2356, 3.56687, 6.02535], [-1.2356, 2.140122, 8.0338], [-1.2356, 3.56687, 10.04225], [-2.4712, 4.280244, 0.0], [-2.4712, 5.706992, 2.00845], [-2.4712, 4.280244, 4.0169], [-2.4712, 5.706992, 6.02535], [-2.4712, 4.280244, 8.0338], [-2.4712, 5.706992, 10.04225], [-3.7068, 6.420366, 0.0], [-3.7068, 7.847114, 2.00845], [-3.7068, 6.420366, 4.0169], [-3.7068, 7.847114, 6.02535], [-3.7068, 6.420366, 8.0338], [-3.7068, 7.847114, 10.04225], [2.4712, 0.0, 0.0], [2.4712, 1.426748, 2.00845], [2.4712, 0.0, 4.0169], [2.4712, 1.426748, 6.02535], [2.4712, 0.0, 8.0338], [2.4712, 1.426748, 10.04225], [1.2356, 2.140122, 0.0], [1.2356, 3.56687, 2.00845], [1.2356, 2.140122, 4.0169], [1.2356, 3.56687, 6.02535], [1.2356, 2.140122, 8.0338], [1.2356, 3.56687, 10.04225], [0.0, 4.280244, 0.0], [0.0, 5.706992, 2.00845], [0.0, 4.280244, 4.0169], [0.0, 5.706992, 6.02535], [0.0, 4.280244, 8.0338], [0.0, 5.706992, 10.04225], [-1.2356, 6.420366, 0.0], [-1.2356, 7.847114, 2.00845], [-1.2356, 6.420366, 4.0169], [-1.2356, 7.847114, 6.02535], [-1.2356, 6.420366, 8.0338], [-1.2356, 7.847114, 10.04225], [4.9424, 0.0, 0.0], [4.9424, 1.426748, 2.00845], [4.9424, 0.0, 4.0169], [4.9424, 1.426748, 6.02535], [4.9424, 0.0, 8.0338], [4.9424, 1.426748, 10.04225], [3.7068, 2.140122, 0.0], [3.7068, 3.56687, 2.00845], [3.7068, 2.140122, 4.0169], [3.7068, 3.56687, 6.02535], [3.7068, 2.140122, 8.0338], [3.7068, 3.56687, 10.04225], [2.4712, 4.280244, 0.0], [2.4712, 5.706992, 2.00845], [2.4712, 4.280244, 4.0169], [2.4712, 5.706992, 6.02535], [2.4712, 4.280244, 8.0338], [2.4712, 5.706992, 10.04225], [1.2356, 6.420366, 0.0], [1.2356, 7.847114, 2.00845], [1.2356, 6.420366, 4.0169], [1.2356, 7.847114, 6.02535], [1.2356, 6.420366, 8.0338], [1.2356, 7.847114, 10.04225], [7.4136, 0.0, 0.0], [7.4136, 1.426748, 2.00845], [7.4136, 0.0, 4.0169], [7.4136, 1.426748, 6.02535], [7.4136, 0.0, 8.0338], [7.4136, 1.426748, 10.04225], [6.178, 2.140122, 0.0], [6.178, 3.56687, 2.00845], [6.178, 2.140122, 4.0169], [6.178, 3.56687, 6.02535], [6.178, 2.140122, 8.0338], [6.178, 3.56687, 10.04225], [4.9424, 4.280244, 0.0], [4.9424, 5.706992, 2.00845], [4.9424, 4.280244, 4.0169], [4.9424, 5.706992, 6.02535], [4.9424, 4.280244, 8.0338], [4.9424, 5.706992, 10.04225], [3.7068, 6.420366, 0.0], [3.7068, 7.847114, 2.00845], [3.7068, 6.420366, 4.0169], [3.7068, 7.847114, 6.02535], [3.7068, 6.420366, 8.0338], [3.7068, 7.847114, 10.04225]]}, "relaxed_by_dft_angstrom": {"symbols": ["Co", "Co", "Co", "Co", "Co", "Co", "Co", "Co", "Co", "Co", "Co", "Co", "Co", "Co", "Co", "Co", "Co", "Co", "Co", "Co", "Co", "Co", "Co", "Co", "Co", "Co", "Co", "Co", "Co", "Co", "Co", "Co", "Co", "Co", "Co", "Co", "Co", "Co", "Co", "Co", "Co", "Co", "Co", "Co", "Co", "Co", "Co", "Co", "Co", "Co", "Co", "Co", "Co", "Co", "Co", "Co", "Co", "Co", "Co", "Co", "Co", "Co", "Co", "Co", "Co", "Co", "Co", "Co", "Co", "Co", "Co", "Co", "Co", "Co", "Co", "Co", "Co", "Co", "Co", "Co", "Co", "Co", "Co", "Co", "Co", "Co", "Co", "Co", "Co", "Co", "Co", "Co", "Co", "Co", "Co", "Co"], "cell": [[9.8848, 0.0, 0.0], [-4.9424, 8.560488, 0.0], [0.0, 0.0, 12.0507]], "positions": [[-0.0, 0.0, -0.0], [-0.0, 1.426748, 2.00845], [-0.0, 0.0, 4.0169], [-0.0, 1.426748, 6.02535], [-0.0, 0.0, 8.0338], [-0.0, 1.426748, 10.04225], [-1.2356, 2.140122, -0.0], [-1.2356, 3.56687, 2.00845], [-1.2356, 2.140122, 4.0169], [-1.2356, 3.56687, 6.02535], [-1.2356, 2.140122, 8.0338], [-1.2356, 3.56687, 10.04225], [-2.4712, 4.280244, -0.0], [-2.4712, 5.706992, 2.00845], [-2.4712, 4.280244, 4.0169], [-2.4712, 5.706992, 6.02535], [-2.4712, 4.280244, 8.0338], [-2.4712, 5.706992, 10.04225], [-3.7068, 6.420366, -0.0], [-3.7068, 7.847114, 2.00845], [-3.7068, 6.420366, 4.0169], [-3.7068, 7.847114, 6.02535], [-3.7068, 6.420366, 8.0338], [-3.7068, 7.847114, 10.04225], [2.4712, 0.0, -0.0], [2.4712, 1.426748, 2.00845], [2.4712, 0.0, 4.0169], [2.4712, 1.426748, 6.02535], [2.4712, 0.0, 8.0338], [2.4712, 1.426748, 10.04225], [1.2356, 2.140122, -0.0], [1.2356, 3.56687, 2.00845], [1.2356, 2.140122, 4.0169], [1.2356, 3.56687, 6.02535], [1.2356, 2.140122, 8.0338], [1.2356, 3.56687, 10.04225], [-0.0, 4.280244, -0.0], [-0.0, 5.706992, 2.00845], [-0.0, 4.280244, 4.0169], [-0.0, 5.706992, 6.02535], [-0.0, 4.280244, 8.0338], [-0.0, 5.706992, 10.04225], [-1.2356, 6.420366, -0.0], [-1.2356, 7.847114, 2.00845], [-1.2356, 6.420366, 4.0169], [-1.2356, 7.847114, 6.02535], [-1.2356, 6.420366, 8.0338], [-1.2356, 7.847114, 10.04225], [4.9424, 0.0, -0.0], [4.9424, 1.426748, 2.00845], [4.9424, 0.0, 4.0169], [4.9424, 1.426748, 6.02535], [4.9424, 0.0, 8.0338], [4.9424, 1.426748, 10.04225], [3.7068, 2.140122, -0.0], [3.7068, 3.56687, 2.00845], [3.7068, 2.140122, 4.0169], [3.7068, 3.56687, 6.02535], [3.7068, 2.140122, 8.0338], [3.7068, 3.56687, 10.04225], [2.4712, 4.280244, -0.0], [2.4712, 5.706992, 2.00845], [2.4712, 4.280244, 4.0169], [2.4712, 5.706992, 6.02535], [2.4712, 4.280244, 8.0338], [2.4712, 5.706992, 10.04225], [1.2356, 6.420366, -0.0], [1.2356, 7.847114, 2.00845], [1.2356, 6.420366, 4.0169], [1.2356, 7.847114, 6.02535], [1.2356, 6.420366, 8.0338], [1.2356, 7.847114, 10.04225], [7.4136, 0.0, -0.0], [7.4136, 1.426748, 2.00845], [7.4136, 0.0, 4.0169], [7.4136, 1.426748, 6.02535], [7.4136, 0.0, 8.0338], [7.4136, 1.426748, 10.04225], [6.178, 2.140122, -0.0], [6.178, 3.56687, 2.00845], [6.178, 2.140122, 4.0169], [6.178, 3.56687, 6.02535], [6.178, 2.140122, 8.0338], [6.178, 3.56687, 10.04225], [4.9424, 4.280244, -0.0], [4.9424, 5.706992, 2.00845], [4.9424, 4.280244, 4.0169], [4.9424, 5.706992, 6.02535], [4.9424, 4.280244, 8.0338], [4.9424, 5.706992, 10.04225], [3.7068, 6.420366, -0.0], [3.7068, 7.847114, 2.00845], [3.7068, 6.420366, 4.0169], [3.7068, 7.847114, 6.02535], [3.7068, 6.420366, 8.0338], [3.7068, 7.847114, 10.04225]]}}, {"cell": "grain with one Rh", "site": "in place of one Co, 12 neighbours at 2.51–2.52 Å and the next at 3.49, +0.8 µB", "energy_from_the_grain_eV": 0.0, "dft_version": "0.2.0", "k_mesh": [7, 7, 5], "energy_eV": -493909.9426197158, "stress_GPa": [[-1.1045, 0.0, -0.0], [0.0, -1.1045, -0.0], [-0.0, -0.0, -1.2627]], "total_site_moment_bohr_magnetons": 179.96, "start_made_by": "relaxation in the learned potential PET-OMat", "start_angstrom": {"symbols": ["Rh", "Co", "Co", "Co", "Co", "Co", "Co", "Co", "Co", "Co", "Co", "Co", "Co", "Co", "Co", "Co", "Co", "Co", "Co", "Co", "Co", "Co", "Co", "Co", "Co", "Co", "Co", "Co", "Co", "Co", "Co", "Co", "Co", "Co", "Co", "Co", "Co", "Co", "Co", "Co", "Co", "Co", "Co", "Co", "Co", "Co", "Co", "Co", "Co", "Co", "Co", "Co", "Co", "Co", "Co", "Co", "Co", "Co", "Co", "Co", "Co", "Co", "Co", "Co", "Co", "Co", "Co", "Co", "Co", "Co", "Co", "Co", "Co", "Co", "Co", "Co", "Co", "Co", "Co", "Co", "Co", "Co", "Co", "Co", "Co", "Co", "Co", "Co", "Co", "Co", "Co", "Co", "Co", "Co", "Co", "Co"], "cell": [[9.8848, 0.0, 0.0], [-4.9424, 8.560488, 0.0], [0.0, 0.0, 12.0507]], "positions": [[0.000944, 0.003896, 0.004883], [0.000944, 1.453078, 2.051695], [0.000944, 0.003896, 4.033886], [0.000944, 1.433219, 6.030233], [0.000944, 0.003896, 8.026581], [0.000944, 1.453078, 10.008772], [-1.24994, 2.180794, 0.004883], [-1.235271, 3.57538, 2.018382], [-1.238826, 2.146595, 4.027996], [-1.234707, 3.572627, 6.030233], [-1.238826, 2.146595, 8.03247], [-1.235271, 3.57538, 10.042084], [-2.469531, 4.284559, 0.004883], [-2.466568, 5.708049, 2.018382], [-2.471132, 4.283635, 4.024108], [-2.46867, 5.709914, 6.030233], [-2.471132, 4.283635, 8.036359], [-2.466568, 5.708049, 10.042084], [-3.681649, 6.392638, 0.004883], [-3.686428, 7.839793, 2.051695], [-3.705709, 6.419363, 4.027996], [-3.703626, 7.849723, 6.030233], [-3.705709, 6.419363, 8.03247], [-3.686428, 7.839793, 10.008772], [2.511635, -0.001255, 0.004883], [2.470849, 1.429897, 2.011288], [2.476461, 0.006219, 4.027996], [2.474188, 1.431824, 6.030233], [2.476461, 0.006219, 8.03247], [2.470849, 1.429897, 10.049178], [1.251828, 2.180794, 0.004883], [1.237159, 3.57538, 2.018382], [1.240714, 2.146595, 4.027996], [1.236595, 3.572627, 6.030233], [1.240714, 2.146595, 8.03247], [1.237159, 3.57538, 10.042084], [0.000944, 4.288915, 0.004883], [0.000944, 5.710888, 2.016205], [0.000944, 4.284565, 4.02459], [0.000944, 5.710888, 6.030233], [0.000944, 4.284565, 8.035876], [0.000944, 5.710888, 10.044261], [-1.230521, 6.421875, 0.004883], [-1.230353, 7.849236, 2.018382], [-1.234288, 6.42405, 4.02459], [-1.233019, 7.850124, 6.030233], [-1.234288, 6.42405, 8.035876], [-1.230353, 7.849236, 10.042084], [4.943344, 0.00306, 0.004883], [4.943344, 1.429741, 2.01328], [4.943344, 0.004908, 4.024108], [4.943344, 1.431361, 6.030233], [4.943344, 0.004908, 8.036359], [4.943344, 1.429741, 10.047186], [3.711106, 2.145959, 0.004883], [3.706962, 3.571218, 2.01328], [3.708712, 2.144577, 4.020251], [3.708365, 3.570408, 6.030233], [3.708712, 2.144577, 8.040215], [3.706962, 3.571218, 10.047186], [2.47142, 4.284559, 0.004883], [2.468456, 5.708049, 2.018382], [2.47302, 4.283635, 4.024108], [2.470558, 5.709914, 6.030233], [2.47302, 4.283635, 8.036359], [2.468456, 5.708049, 10.042084], [1.232409, 6.421875, 0.004883], [1.232241, 7.849236, 2.018382], [1.236176, 6.42405, 4.02459], [1.234907, 7.850124, 6.030233], [1.236176, 6.42405, 8.035876], [1.232241, 7.849236, 10.042084], [7.375054, -0.001255, 0.004883], [7.415839, 1.429897, 2.011288], [7.410228, 0.006219, 4.027996], [7.412501, 1.431824, 6.030233], [7.410228, 0.006219, 8.03247], [7.415839, 1.429897, 10.049178], [6.175582, 2.145959, 0.004883], [6.179726, 3.571218, 2.01328], [6.177977, 2.144577, 4.020251], [6.178324, 3.570408, 6.030233], [6.177977, 2.144577, 8.040215], [6.179726, 3.571218, 10.047186], [4.943344, 4.280259, 0.004883], [4.943344, 5.712383, 2.011288], [4.943344, 4.283023, 4.020251], [4.943344, 5.708529, 6.030233], [4.943344, 4.283023, 8.040215], [4.943344, 5.712383, 10.049178], [3.683537, 6.392638, 0.004883], [3.688316, 7.839793, 2.051695], [3.707597, 6.419363, 4.027996], [3.705515, 7.849723, 6.030233], [3.707597, 6.419363, 8.03247], [3.688316, 7.839793, 10.008772]]}, "relaxed_by_dft_angstrom": {"symbols": ["Rh", "Co", "Co", "Co", "Co", "Co", "Co", "Co", "Co", "Co", "Co", "Co", "Co", "Co", "Co", "Co", "Co", "Co", "Co", "Co", "Co", "Co", "Co", "Co", "Co", "Co", "Co", "Co", "Co", "Co", "Co", "Co", "Co", "Co", "Co", "Co", "Co", "Co", "Co", "Co", "Co", "Co", "Co", "Co", "Co", "Co", "Co", "Co", "Co", "Co", "Co", "Co", "Co", "Co", "Co", "Co", "Co", "Co", "Co", "Co", "Co", "Co", "Co", "Co", "Co", "Co", "Co", "Co", "Co", "Co", "Co", "Co", "Co", "Co", "Co", "Co", "Co", "Co", "Co", "Co", "Co", "Co", "Co", "Co", "Co", "Co", "Co", "Co", "Co", "Co", "Co", "Co", "Co", "Co", "Co", "Co"], "cell": [[9.8848, 0.0, 0.0], [-4.9424, 8.560488, 0.0], [0.0, 0.0, 12.0507]], "positions": [[0.000944, 0.003896, 0.004883], [0.000944, 1.454203, 2.051436], [0.000944, 0.003896, 4.032198], [0.000944, 1.434434, 6.030233], [0.000944, 0.003896, 8.028268], [0.000944, 1.454203, 10.00903], [-1.250466, 2.186119, 0.004883], [-1.235483, 3.576782, 2.018471], [-1.240419, 2.146591, 4.028057], [-1.234667, 3.574475, 6.030233], [-1.240419, 2.146591, 8.032409], [-1.235483, 3.576782, 10.041996], [-2.47117, 4.283613, 0.004883], [-2.465459, 5.707164, 2.018471], [-2.471816, 4.28324, 4.024492], [-2.467049, 5.709025, 6.030233], [-2.471816, 4.28324, 8.035974], [-2.465459, 5.707164, 10.041996], [-3.677301, 6.38952, 0.004883], [-3.685454, 7.839231, 2.051436], [-3.706509, 6.417985, 4.028057], [-3.702574, 7.849116, 6.030233], [-3.706509, 6.417985, 8.032409], [-3.685454, 7.839231, 10.00903], [2.516509, -0.003462, 0.004883], [2.471016, 1.429993, 2.008716], [2.477253, 0.007601, 4.028057], [2.473464, 1.431406, 6.030233], [2.477253, 0.007601, 8.032409], [2.471016, 1.429993, 10.05175], [1.252354, 2.186119, 0.004883], [1.237371, 3.576782, 2.018471], [1.242307, 2.146591, 4.028057], [1.236555, 3.574475, 6.030233], [1.242307, 2.146591, 8.032409], [1.237371, 3.576782, 10.041996], [0.000944, 4.293625, 0.004883], [0.000944, 5.710888, 2.020444], [0.000944, 4.282968, 4.02592], [0.000944, 5.710888, 6.030233], [0.000944, 4.282968, 8.034546], [0.000944, 5.710888, 10.040022], [-1.226442, 6.41952, 0.004883], [-1.229032, 7.848718, 2.018471], [-1.235671, 6.424849, 4.02592], [-1.231439, 7.849165, 6.030233], [-1.235671, 6.424849, 8.034546], [-1.229032, 7.848718, 10.041996], [4.943344, 0.004951, 0.004883], [4.943344, 1.430609, 2.013895], [4.943344, 0.005698, 4.024492], [4.943344, 1.431661, 6.030233], [4.943344, 0.005698, 8.035974], [4.943344, 1.430609, 10.046571], [3.712621, 2.146834, 0.004883], [3.707713, 3.570784, 2.013895], [3.70895, 2.144715, 4.019167], [3.708624, 3.570258, 6.030233], [3.70895, 2.144715, 8.041299], [3.707713, 3.570784, 10.046571], [2.473058, 4.283613, 0.004883], [2.467347, 5.707164, 2.018471], [2.473704, 4.28324, 4.024492], [2.468938, 5.709025, 6.030233], [2.473704, 4.28324, 8.035974], [2.467347, 5.707164, 10.041996], [1.22833, 6.41952, 0.004883], [1.230921, 7.848718, 2.018471], [1.23756, 6.424849, 4.02592], [1.233327, 7.849165, 6.030233], [1.23756, 6.424849, 8.034546], [1.230921, 7.848718, 10.041996], [7.370179, -0.003462, 0.004883], [7.415672, 1.429993, 2.008716], [7.409435, 0.007601, 4.028057], [7.413224, 1.431406, 6.030233], [7.409435, 0.007601, 8.032409], [7.415672, 1.429993, 10.05175], [6.174067, 2.146834, 0.004883], [6.178975, 3.570784, 2.013895], [6.177738, 2.144715, 4.019167], [6.178064, 3.570258, 6.030233], [6.177738, 2.144715, 8.041299], [6.178975, 3.570784, 10.046571], [4.943344, 4.278509, 0.004883], [4.943344, 5.712191, 2.008716], [4.943344, 4.282748, 4.019167], [4.943344, 5.709364, 6.030233], [4.943344, 4.282748, 8.041299], [4.943344, 5.712191, 10.05175], [3.679189, 6.38952, 0.004883], [3.687342, 7.839231, 2.051436], [3.708398, 6.417985, 4.028057], [3.704462, 7.849116, 6.030233], [3.708398, 6.417985, 8.032409], [3.687342, 7.839231, 10.00903]]}}, {"cell": "clean (11-22) twin boundary", "dft_version": "0.2.0", "k_mesh": [5, 5, 2], "energy_eV": -410519.5424346271, "stress_GPa": [[1.3604, -0.0, -0.0], [-0.0, 0.4799, -0.1752], [-0.0, -0.1752, 0.0908]], "total_site_moment_bohr_magnetons": 152.52, "start_made_by": "relaxation in the learned potential PET-OMat", "start_angstrom": {"symbols": ["Co", "Co", "Co", "Co", "Co", "Co", "Co", "Co", "Co", "Co", "Co", "Co", "Co", "Co", "Co", "Co", "Co", "Co", "Co", "Co", "Co", "Co", "Co", "Co", "Co", "Co", "Co", "Co", "Co", "Co", "Co", "Co", "Co", "Co", "Co", "Co", "Co", "Co", "Co", "Co", "Co", "Co", "Co", "Co", "Co", "Co", "Co", "Co", "Co", "Co", "Co", "Co", "Co", "Co", "Co", "Co", "Co", "Co", "Co", "Co", "Co", "Co", "Co", "Co", "Co", "Co", "Co", "Co", "Co", "Co", "Co", "Co", "Co", "Co", "Co", "Co", "Co", "Co", "Co", "Co"], "cell": [[4.280244, 4.716176, -0.0], [-4.280244, 4.716176, -0.0], [0.0, 0.786029, 21.322806]], "positions": [[0.723944, 2.575243, 16.57412], [1.429356, 4.933331, 16.57412], [-1.423323, 6.639956, 17.659697], [-0.703622, 8.998044, 17.659697], [-3.556902, 5.983425, 18.693677], [1.429957, 3.625337, 18.693677], [2.86173, 5.321001, 19.757704], [-0.70843, 7.679089, 19.757704], [0.722395, 4.665199, 20.803039], [-2.849339, 7.023287, 20.803039], [2.862517, 3.218918, 0.538792], [-0.709217, 5.577006, 0.538792], [0.721608, 2.563116, 1.584127], [-2.848552, 4.921204, 1.584127], [-1.41678, 6.616868, 2.648154], [3.570079, 4.25878, 2.648154], [0.716799, 1.244161, 3.682134], [1.4365, 3.602249, 3.682134], [-1.416178, 5.308874, 4.767712], [-0.710766, 7.666962, 4.767712], [3.580911, 5.60091, 15.579038], [-1.427612, 7.958998, 15.579038], [0.703545, 3.863299, 14.423604], [-2.830489, 6.221387, 14.423604], [-1.425213, 7.945922, 13.262714], [-0.701731, 5.587834, 13.262714], [0.724181, 2.568097, 12.275909], [1.429119, 4.926185, 12.275909], [-1.421159, 6.626844, 11.177672], [-0.705785, 8.984932, 11.177672], [0.718963, 1.257273, 10.164159], [1.434337, 3.615361, 10.164159], [-1.415941, 5.31602, 9.065922], [-0.711003, 7.674108, 9.065922], [0.714909, 4.65437, 8.079118], [1.438391, 2.296283, 8.079118], [2.843667, 4.020818, 6.918227], [-0.690367, 6.378906, 6.918227], [1.440789, 2.283207, 5.762793], [-3.567734, 4.641295, 5.762793], [0.723944, 7.291419, 16.57412], [-2.850888, 4.933331, 16.57412], [2.856921, 6.639956, 17.659697], [-0.703622, 4.281868, 17.659697], [0.723342, 5.983425, 18.693677], [1.429957, 8.341513, 18.693677], [-1.418514, 5.321001, 19.757704], [-0.70843, 2.962913, 19.757704], [0.722395, 9.381375, 20.803039], [1.430905, 7.023287, 20.803039], [-1.417727, 3.218918, 0.538792], [-0.709217, 0.86083, 0.538792], [0.721608, 7.279292, 1.584127], [1.431692, 4.921204, 1.584127], [-1.41678, 1.900692, 2.648154], [-0.710165, 4.25878, 2.648154], [0.716799, 5.960337, 3.682134], [-2.843743, 3.602249, 3.682134], [2.864065, 5.308874, 4.767712], [-0.710766, 2.950786, 4.767712], [-0.699333, 5.60091, 15.579038], [-1.427612, 3.242822, 15.579038], [0.703545, 8.579475, 14.423604], [1.449755, 6.221387, 14.423604], [-1.425213, 3.229747, 13.262714], [3.578513, 5.587834, 13.262714], [0.724181, 7.284273, 12.275909], [-2.851125, 4.926185, 12.275909], [2.859085, 6.626844, 11.177672], [-0.705785, 4.268756, 11.177672], [0.718963, 5.973449, 10.164159], [-2.845907, 3.615361, 10.164159], [2.864303, 5.31602, 9.065922], [-0.711003, 2.957932, 9.065922], [-3.565335, 4.65437, 8.079118], [1.438391, 7.012458, 8.079118], [-1.436577, 4.020818, 6.918227], [-0.690367, 1.66273, 6.918227], [1.440789, 6.999383, 5.762793], [0.71251, 4.641295, 5.762793]]}, "relaxed_by_dft_angstrom": {"symbols": ["Co", "Co", "Co", "Co", "Co", "Co", "Co", "Co", "Co", "Co", "Co", "Co", "Co", "Co", "Co", "Co", "Co", "Co", "Co", "Co", "Co", "Co", "Co", "Co", "Co", "Co", "Co", "Co", "Co", "Co", "Co", "Co", "Co", "Co", "Co", "Co", "Co", "Co", "Co", "Co", "Co", "Co", "Co", "Co", "Co", "Co", "Co", "Co", "Co", "Co", "Co", "Co", "Co", "Co", "Co", "Co", "Co", "Co", "Co", "Co", "Co", "Co", "Co", "Co", "Co", "Co", "Co", "Co", "Co", "Co", "Co", "Co", "Co", "Co", "Co", "Co", "Co", "Co", "Co", "Co"], "cell": [[4.280244, 4.716176, 0.0], [-4.280244, 4.716176, 0.0], [0.0, 0.786029, 21.322806]], "positions": [[0.732962, 2.529974, 16.562484], [1.420337, 4.888062, 16.562484], [-1.426936, 6.599823, 17.658093], [-0.700009, 8.957911, 17.658093], [-3.56011, 5.962594, 18.68955], [1.433165, 3.604506, 18.68955], [2.861705, 5.31477, 19.758347], [-0.708406, 7.672858, 19.758347], [0.724321, 4.660887, 20.80102], [-2.851266, 7.018975, 20.80102], [2.864443, 3.22323, 0.540811], [-0.711144, 5.581318, 0.540811], [0.721583, 2.569347, 1.583484], [-2.848528, 4.927435, 1.583484], [-1.419988, 6.637699, 2.652281], [3.573287, 4.279611, 2.652281], [0.713186, 1.284294, 3.683738], [1.440113, 3.642382, 3.683738], [-1.40716, 5.354143, 4.779347], [-0.719785, 7.712231, 4.779347], [3.563577, 5.572901, 15.574572], [-1.410278, 7.930989, 15.574572], [0.697778, 3.814383, 14.421093], [-2.824722, 6.172471, 14.421093], [-1.410593, 7.943969, 13.262418], [-0.716351, 5.585881, 13.262418], [0.733114, 2.537089, 12.284213], [1.420186, 4.895177, 12.284213], [-1.429402, 6.611504, 11.176826], [-0.697543, 8.969592, 11.176826], [0.71072, 1.272613, 10.165005], [1.442579, 3.630701, 10.165005], [-1.407008, 5.347028, 9.057618], [-0.719936, 7.705116, 9.057618], [0.729529, 4.656324, 8.079413], [1.423771, 2.298236, 8.079413], [2.8379, 4.069734, 6.920738], [-0.6846, 6.427822, 6.920738], [1.423455, 2.311216, 5.76726], [-3.5504, 4.669304, 5.76726], [0.732962, 7.24615, 16.562484], [-2.859907, 4.888062, 16.562484], [2.853308, 6.599823, 17.658093], [-0.700009, 4.241735, 17.658093], [0.720134, 5.962594, 18.68955], [1.433165, 8.320682, 18.68955], [-1.418539, 5.31477, 19.758347], [-0.708406, 2.956682, 19.758347], [0.724321, 9.377063, 20.80102], [1.428978, 7.018975, 20.80102], [-1.415801, 3.22323, 0.540811], [-0.711144, 0.865142, 0.540811], [0.721583, 7.285523, 1.583484], [1.431716, 4.927435, 1.583484], [-1.419988, 1.921523, 2.652281], [-0.706957, 4.279611, 2.652281], [0.713186, 6.00047, 3.683738], [-2.840131, 3.642382, 3.683738], [2.873084, 5.354143, 4.779347], [-0.719785, 2.996055, 4.779347], [-0.716667, 5.572901, 15.574572], [-1.410278, 3.214813, 15.574572], [0.697778, 8.530559, 14.421093], [1.455522, 6.172471, 14.421093], [-1.410593, 3.227793, 13.262418], [3.563893, 5.585881, 13.262418], [0.733114, 7.253265, 12.284213], [-2.860058, 4.895177, 12.284213], [2.850842, 6.611504, 11.176826], [-0.697543, 4.253416, 11.176826], [0.71072, 5.988789, 10.165005], [-2.837665, 3.630701, 10.165005], [2.873236, 5.347028, 9.057618], [-0.719936, 2.98894, 9.057618], [-3.550715, 4.656324, 8.079413], [1.423771, 7.014412, 8.079413], [-1.442344, 4.069734, 6.920738], [-0.6846, 1.711646, 6.920738], [1.423455, 7.027392, 5.76726], [0.729844, 4.669304, 5.76726]]}}, {"cell": "(11-22) twin boundary with one Rh", "site": "in place of one Co, 0.0 Å from site 3, with like sites only 2.48 Å apart, 12 neighbours at 2.52–2.58 Å and the next at 3.43, +0.8 µB", "energy_from_the_grain_eV": -0.216, "dft_version": "0.2.0", "k_mesh": [5, 5, 2], "energy_eV": -411803.45053112146, "stress_GPa": [[0.1938, -0.1503, -0.007], [-0.1503, -0.4645, -0.0487], [-0.007, -0.0487, -0.9326]], "total_site_moment_bohr_magnetons": 151.52, "start_made_by": "relaxation in the learned potential PET-OMat", "start_angstrom": {"symbols": ["Co", "Co", "Co", "Co", "Co", "Co", "Co", "Co", "Co", "Co", "Co", "Co", "Co", "Co", "Co", "Co", "Co", "Co", "Co", "Co", "Co", "Co", "Co", "Co", "Co", "Co", "Co", "Co", "Co", "Co", "Co", "Co", "Co", "Co", "Co", "Co", "Co", "Co", "Co", "Co", "Co", "Co", "Co", "Co", "Co", "Co", "Co", "Co", "Co", "Co", "Co", "Co", "Co", "Co", "Co", "Co", "Co", "Co", "Co", "Co", "Co", "Co", "Co", "Rh", "Co", "Co", "Co", "Co", "Co", "Co", "Co", "Co", "Co", "Co", "Co", "Co", "Co", "Co", "Co", "Co"], "cell": [[4.280244, 4.716176, 0.0], [-4.280244, 4.716176, 0.0], [0.0, 0.786029, 21.322806]], "positions": [[0.745956, 2.528885, 16.58607], [1.42045, 4.872983, 16.610171], [-1.421841, 6.600791, 17.678312], [-0.699599, 8.959947, 17.681406], [-3.558757, 5.962048, 18.71078], [1.437157, 3.600352, 18.715988], [2.862906, 5.31505, 19.776013], [-0.704721, 7.673245, 19.776823], [0.725117, 4.659398, 20.818075], [-2.848676, 7.017279, 20.818268], [2.865266, 3.222177, 0.553725], [-0.708367, 5.580861, 0.553982], [0.72223, 2.567829, 1.59429], [-2.845802, 4.926369, 1.593891], [-1.419109, 6.636237, 2.660023], [3.575861, 4.278275, 2.659458], [0.713957, 1.282146, 3.6892], [1.443024, 3.640577, 3.687799], [-1.405841, 5.352871, 4.781849], [-0.717403, 7.711744, 4.78103], [3.608217, 5.563455, 15.600696], [-1.4047, 7.938905, 15.582629], [0.667869, 3.759687, 14.425848], [-2.808247, 6.169302, 14.426447], [-1.405004, 7.960697, 13.265481], [-0.731409, 5.587035, 13.246819], [0.746564, 2.542786, 12.271287], [1.421142, 4.886166, 12.245931], [-1.424392, 6.62088, 11.166658], [-0.696327, 8.97963, 11.163524], [0.712389, 1.280727, 10.154313], [1.446864, 3.634128, 10.148093], [-1.404108, 5.356593, 9.048982], [-0.716191, 7.714027, 9.049165], [0.731081, 4.663446, 8.072642], [1.425768, 2.304568, 8.071753], [2.838792, 4.072473, 6.918024], [-0.681262, 6.430693, 6.916611], [1.426397, 2.308141, 5.765579], [-3.54947, 4.665244, 5.766376], [0.724717, 7.263884, 16.608307], [-2.850769, 4.890946, 16.593296], [2.857115, 6.600447, 17.671082], [-0.69362, 4.240755, 17.685454], [0.724234, 5.96265, 18.712975], [1.437231, 8.320342, 18.713685], [-1.416417, 5.315965, 19.7772], [-0.706375, 2.954847, 19.776098], [0.725197, 9.376371, 20.817494], [1.431757, 7.017879, 20.8182], [-1.414891, 3.222236, 0.553852], [-0.708641, 0.864456, 0.553873], [0.72258, 7.284225, 1.594048], [1.434394, 4.926259, 1.593826], [-1.419018, 1.919811, 2.660077], [-0.704489, 4.278406, 2.659417], [0.713798, 5.998252, 3.688669], [-2.837077, 3.640927, 3.687881], [2.874579, 5.352651, 4.781594], [-0.717255, 2.995769, 4.780933], [-0.733317, 5.564726, 15.600507], [-1.394749, 3.234915, 15.603986], [0.71299, 8.562209, 14.426148], [1.472098, 6.158148, 14.425614], [-1.395663, 3.257457, 13.243302], [3.60979, 5.585661, 13.24652], [0.724405, 7.278469, 12.248301], [-2.850051, 4.904857, 12.26327], [2.854566, 6.620735, 11.174436], [-0.690158, 4.260455, 11.15945], [0.715995, 5.99727, 10.151772], [-2.833149, 3.638346, 10.15017], [2.874727, 5.355504, 9.050145], [-0.718256, 2.995232, 9.049454], [-3.548727, 4.66526, 8.073322], [1.425173, 7.02213, 8.070963], [-1.441451, 4.072497, 6.917924], [-0.681788, 1.713974, 6.916924], [1.426785, 7.024041, 5.764724], [0.730999, 4.66568, 5.766104]]}, "relaxed_by_dft_angstrom": {"symbols": ["Co", "Co", "Co", "Co", "Co", "Co", "Co", "Co", "Co", "Co", "Co", "Co", "Co", "Co", "Co", "Co", "Co", "Co", "Co", "Co", "Co", "Co", "Co", "Co", "Co", "Co", "Co", "Co", "Co", "Co", "Co", "Co", "Co", "Co", "Co", "Co", "Co", "Co", "Co", "Co", "Co", "Co", "Co", "Co", "Co", "Co", "Co", "Co", "Co", "Co", "Co", "Co", "Co", "Co", "Co", "Co", "Co", "Co", "Co", "Co", "Co", "Co", "Co", "Rh", "Co", "Co", "Co", "Co", "Co", "Co", "Co", "Co", "Co", "Co", "Co", "Co", "Co", "Co", "Co", "Co"], "cell": [[4.280244, 4.716176, 0.0], [-4.280244, 4.716176, 0.0], [0.0, 0.786029, 21.322806]], "positions": [[0.749527, 2.521272, 16.586651], [1.415472, 4.864249, 16.612524], [-1.419254, 6.592195, 17.678962], [-0.700669, 8.952482, 17.685368], [-3.55956, 5.955935, 18.712247], [1.438888, 3.591787, 18.719568], [2.862039, 5.311786, 19.778929], [-0.703668, 7.66602, 19.778896], [0.72406, 4.655462, 20.817991], [-2.847445, 7.012993, 20.82002], [2.863327, 3.223246, 0.55496], [-0.70746, 5.582052, 0.555905], [0.720399, 2.570975, 1.59356], [-2.844922, 4.929467, 1.594284], [-1.422544, 6.63863, 2.659394], [3.577285, 4.280439, 2.658533], [0.711334, 1.291512, 3.688924], [1.443179, 3.650329, 3.688863], [-1.40678, 5.361879, 4.78234], [-0.718749, 7.720212, 4.781602], [3.618716, 5.547393, 15.606818], [-1.40175, 7.93961, 15.587638], [0.672165, 3.74145, 14.428432], [-2.798926, 6.166106, 14.428221], [-1.405946, 7.980325, 13.259379], [-0.732743, 5.602574, 13.244003], [0.749876, 2.542819, 12.272076], [1.412693, 4.886769, 12.242054], [-1.423795, 6.615824, 11.164769], [-0.697109, 8.975368, 11.15917], [0.710144, 1.279606, 10.154094], [1.448228, 3.631099, 10.144129], [-1.404291, 5.35433, 9.044347], [-0.718177, 7.710027, 9.044069], [0.729211, 4.653749, 8.075384], [1.426, 2.294867, 8.071749], [2.835975, 4.082267, 6.915386], [-0.680544, 6.440755, 6.914883], [1.425662, 2.318343, 5.761565], [-3.550565, 4.675383, 5.762961], [0.725855, 7.262361, 16.614558], [-2.848847, 4.8803, 16.600384], [2.858357, 6.592054, 17.665262], [-0.696252, 4.230722, 17.691869], [0.724755, 5.95827, 18.716487], [1.439014, 8.313655, 18.718753], [-1.41725, 5.311755, 19.779807], [-0.706133, 2.947293, 19.778737], [0.722643, 9.374464, 20.820108], [1.432183, 7.015134, 20.821038], [-1.416308, 3.223787, 0.554362], [-0.70753, 0.864792, 0.555242], [0.720461, 7.287961, 1.593453], [1.434832, 4.928685, 1.59267], [-1.422521, 1.922108, 2.659009], [-0.702993, 4.279833, 2.658796], [0.711498, 6.007305, 3.688282], [-2.837087, 3.649669, 3.688503], [2.873993, 5.361867, 4.782283], [-0.717995, 3.004552, 4.782236], [-0.730674, 5.562495, 15.601361], [-1.394184, 3.233339, 15.606451], [0.707341, 8.566532, 14.427718], [1.480924, 6.171673, 14.42679], [-1.395776, 3.264899, 13.24616], [3.621358, 5.581666, 13.23868], [0.724282, 7.284286, 12.246078], [-2.848286, 4.900316, 12.258675], [2.853362, 6.614631, 11.18182], [-0.693787, 4.252305, 11.154877], [0.713371, 5.999201, 10.147343], [-2.831817, 3.636951, 10.145791], [2.873898, 5.355235, 9.045446], [-0.719403, 2.990591, 9.045361], [-3.552736, 4.658032, 8.074038], [1.425099, 7.014375, 8.070327], [-1.444191, 4.082844, 6.916158], [-0.681489, 1.723723, 6.915135], [1.426049, 7.03401, 5.760463], [0.729753, 4.677034, 5.763849]]}}, {"cell": "(11-22) twin boundary with one Rh", "site": "in place of one Co, 0.1 Å from site 1, with like sites only 2.31 Å apart, 11 neighbours at 2.39–2.59 Å and the next at 3.18, +0.8 µB", "energy_from_the_grain_eV": -0.078, "dft_version": "0.2.0", "k_mesh": [5, 5, 2], "energy_eV": -411803.30767085566, "stress_GPa": [[0.0135, 0.0441, 0.0149], [0.0441, -0.5374, 0.3077], [0.0149, 0.3077, -1.1645]], "total_site_moment_bohr_magnetons": 151.66, "start_made_by": "relaxation in the learned potential PET-OMat", "start_angstrom": {"symbols": ["Co", "Co", "Co", "Co", "Co", "Co", "Co", "Co", "Co", "Co", "Co", "Co", "Co", "Co", "Co", "Co", "Co", "Co", "Co", "Co", "Co", "Co", "Co", "Co", "Co", "Co", "Co", "Co", "Co", "Co", "Co", "Co", "Co", "Co", "Co", "Co", "Co", "Co", "Co", "Co", "Co", "Co", "Co", "Co", "Co", "Co", "Co", "Co", "Co", "Co", "Co", "Co", "Co", "Co", "Co", "Co", "Co", "Co", "Co", "Co", "Co", "Co", "Co", "Co", "Co", "Co", "Co", "Co", "Co", "Co", "Co", "Co", "Co", "Co", "Co", "Rh", "Co", "Co", "Co", "Co"], "cell": [[4.280244, 4.716176, 0.0], [-4.280244, 4.716176, 0.0], [0.0, 0.786029, 21.322806]], "positions": [[0.732747, 2.535837, 16.574751], [1.421751, 4.894621, 16.573152], [-1.426452, 6.606861, 17.666763], [-0.697247, 8.965835, 17.665056], [-3.558718, 5.970463, 18.695205], [1.43714, 3.613105, 18.693627], [2.864466, 5.323042, 19.761133], [-0.70308, 7.682219, 19.759135], [0.727875, 4.669464, 20.799878], [-2.845024, 7.030263, 20.798967], [2.870335, 3.23245, 0.536291], [-0.702947, 5.592005, 0.535081], [0.728388, 2.581073, 1.580313], [-2.840366, 4.94317, 1.572404], [-1.413243, 6.651114, 2.642], [3.584052, 4.292674, 2.640035], [0.727315, 1.297373, 3.68005], [1.452664, 3.659874, 3.677262], [-1.397121, 5.36618, 4.764615], [-0.709945, 7.725795, 4.766331], [3.564741, 5.580942, 15.589742], [-1.412842, 7.937355, 15.589354], [0.695105, 3.811269, 14.439245], [-2.826765, 6.169505, 14.439143], [-1.413109, 7.928436, 13.282236], [-0.719478, 5.573249, 13.281848], [0.727405, 2.524438, 12.309236], [1.417119, 4.882197, 12.310718], [-1.43042, 6.596015, 11.199529], [-0.69844, 8.959228, 11.206173], [0.71476, 1.262316, 10.194808], [1.440492, 3.613085, 10.200758], [-1.399004, 5.326685, 9.070146], [-0.749239, 7.706539, 9.092609], [0.723385, 4.584844, 8.096543], [1.43693, 2.284742, 8.093915], [2.853575, 4.071125, 6.921109], [-0.727349, 6.407597, 6.896699], [1.429887, 2.333857, 5.762657], [-3.526538, 4.672339, 5.774177], [0.732554, 7.251988, 16.574411], [-2.858401, 4.894441, 16.57344], [2.853544, 6.607048, 17.667146], [-0.697046, 4.249575, 17.664799], [0.721687, 5.96984, 18.695117], [1.436901, 8.329371, 18.693543], [-1.415997, 5.323347, 19.760848], [-0.703463, 2.966287, 19.759178], [0.728281, 9.386954, 20.799428], [1.435372, 7.029066, 20.797746], [-1.410833, 3.233076, 0.537277], [-0.703535, 0.877727, 0.535787], [0.728918, 7.296236, 1.573243], [1.442492, 4.937223, 1.571579], [-1.410934, 1.931164, 2.646457], [-0.69801, 4.289721, 2.637163], [0.718303, 6.004684, 3.655969], [-2.830685, 3.664445, 3.658267], [2.899278, 5.356139, 4.765658], [-0.695148, 3.019308, 4.761589], [-0.715887, 5.580907, 15.588301], [-1.413042, 3.22075, 15.589437], [0.694777, 8.527617, 14.438379], [1.452816, 6.169997, 14.438303], [-1.41363, 3.214136, 13.282296], [3.558754, 5.574089, 13.284335], [0.730842, 7.2428, 12.306678], [-2.86237, 4.885291, 12.310307], [2.845304, 6.597393, 11.198991], [-0.706456, 4.237065, 11.201309], [0.698908, 5.955649, 10.209262], [-2.846294, 3.629621, 10.196849], [2.880637, 5.316331, 9.090263], [-0.693553, 2.969392, 9.093406], [-3.561163, 4.697361, 8.101455], [1.404502, 6.99847, 8.039817], [-1.418508, 4.079065, 6.898262], [-0.642356, 1.714742, 6.898392], [1.448961, 7.039554, 5.663419], [0.754732, 4.705243, 5.774213]]}, "relaxed_by_dft_angstrom": {"symbols": ["Co", "Co", "Co", "Co", "Co", "Co", "Co", "Co", "Co", "Co", "Co", "Co", "Co", "Co", "Co", "Co", "Co", "Co", "Co", "Co", "Co", "Co", "Co", "Co", "Co", "Co", "Co", "Co", "Co", "Co", "Co", "Co", "Co", "Co", "Co", "Co", "Co", "Co", "Co", "Co", "Co", "Co", "Co", "Co", "Co", "Co", "Co", "Co", "Co", "Co", "Co", "Co", "Co", "Co", "Co", "Co", "Co", "Co", "Co", "Co", "Co", "Co", "Co", "Co", "Co", "Co", "Co", "Co", "Co", "Co", "Co", "Co", "Co", "Co", "Co", "Rh", "Co", "Co", "Co", "Co"], "cell": [[4.280244, 4.716176, 0.0], [-4.280244, 4.716176, 0.0], [0.0, 0.786029, 21.322806]], "positions": [[0.732851, 2.523274, 16.575574], [1.421792, 4.881045, 16.571283], [-1.431, 6.595508, 17.663583], [-0.695159, 8.954795, 17.665557], [-3.564673, 5.971368, 18.696058], [1.440682, 3.615512, 18.696196], [2.859526, 5.323949, 19.763697], [-0.703173, 7.678864, 19.758016], [0.719425, 4.670725, 20.798455], [-2.846212, 7.031768, 20.79552], [2.863137, 3.242306, 0.531693], [-0.702997, 5.60447, 0.535535], [0.721055, 2.600463, 1.583957], [-2.84224, 4.961371, 1.565585], [-1.424093, 6.674092, 2.637742], [3.579432, 4.303735, 2.631398], [0.721567, 1.325229, 3.683425], [1.453249, 3.693612, 3.682756], [-1.406404, 5.386927, 4.745599], [-0.708971, 7.740117, 4.765708], [3.567272, 5.572073, 15.596955], [-1.412679, 7.929872, 15.591594], [0.692749, 3.79004, 14.445432], [-2.819322, 6.151001, 14.442886], [-1.40971, 7.926751, 13.279768], [-0.71577, 5.577969, 13.276322], [0.735073, 2.515115, 12.318562], [1.415464, 4.874273, 12.32386], [-1.422392, 6.584356, 11.196627], [-0.694913, 8.956618, 11.206066], [0.723899, 1.247306, 10.206775], [1.437404, 3.607385, 10.218133], [-1.373544, 5.30272, 9.068829], [-0.748947, 7.703092, 9.09075], [0.740424, 4.511966, 8.093981], [1.451682, 2.246613, 8.109849], [2.877312, 4.082742, 6.911343], [-0.777062, 6.399887, 6.881556], [1.410867, 2.386656, 5.764468], [-3.501226, 4.691032, 5.789071], [0.730308, 7.238245, 16.573268], [-2.858845, 4.880092, 16.571714], [2.847964, 6.595673, 17.66715], [-0.694754, 4.238966, 17.664979], [0.7152, 5.969862, 18.695635], [1.439287, 8.331232, 18.696458], [-1.42127, 5.324577, 19.761555], [-0.7034, 2.963922, 19.758149], [0.720766, 9.390234, 20.798682], [1.434273, 7.028329, 20.792565], [-1.419115, 3.240978, 0.533432], [-0.704966, 0.894112, 0.536854], [0.724078, 7.312165, 1.567781], [1.444832, 4.949558, 1.565297], [-1.419555, 1.950683, 2.655397], [-0.697948, 4.29811, 2.622773], [0.706111, 6.025509, 3.646205], [-2.840379, 3.698577, 3.642717], [2.910726, 5.375933, 4.77554], [-0.694302, 3.058991, 4.757465], [-0.713952, 5.568052, 15.590544], [-1.414602, 3.2097, 15.597372], [0.693373, 8.50839, 14.441783], [1.458358, 6.153328, 14.441087], [-1.40854, 3.216222, 13.286562], [3.562958, 5.57066, 13.287263], [0.738923, 7.237238, 12.308798], [-2.859649, 4.87889, 12.316368], [2.849687, 6.577825, 11.215239], [-0.707722, 4.224407, 11.199329], [0.708253, 5.947698, 10.21544], [-2.846573, 3.612894, 10.173661], [2.874033, 5.304611, 9.095554], [-0.699683, 2.927382, 9.106099], [-3.567592, 4.687192, 8.126289], [1.393259, 6.960153, 8.005746], [-1.410449, 4.071229, 6.912535], [-0.629296, 1.718593, 6.900653], [1.466713, 7.075643, 5.623889], [0.752172, 4.779842, 5.777022]]}}, {"cell": "(11-22) twin boundary with one Rh", "site": "in place of one Co, 0.0 Å from site 2, with like sites only 2.46 Å apart, 12 neighbours at 2.48–2.55 Å and the next at 3.42, +0.8 µB", "energy_from_the_grain_eV": -0.043, "dft_version": "0.2.0", "k_mesh": [5, 5, 2], "energy_eV": -411803.27545751905, "stress_GPa": [[0.1457, -0.0097, -0.0191], [-0.0097, -0.6398, 0.0789], [-0.0191, 0.0789, -1.0145]], "total_site_moment_bohr_magnetons": 151.52, "start_made_by": "relaxation in the learned potential PET-OMat", "start_angstrom": {"symbols": ["Co", "Co", "Co", "Co", "Co", "Co", "Co", "Co", "Co", "Co", "Co", "Co", "Co", "Co", "Co", "Co", "Co", "Co", "Co", "Rh", "Co", "Co", "Co", "Co", "Co", "Co", "Co", "Co", "Co", "Co", "Co", "Co", "Co", "Co", "Co", "Co", "Co", "Co", "Co", "Co", "Co", "Co", "Co", "Co", "Co", "Co", "Co", "Co", "Co", "Co", "Co", "Co", "Co", "Co", "Co", "Co", "Co", "Co", "Co", "Co", "Co", "Co", "Co", "Co", "Co", "Co", "Co", "Co", "Co", "Co", "Co", "Co", "Co", "Co", "Co", "Co", "Co", "Co", "Co", "Co"], "cell": [[4.280244, 4.716176, 0.0], [-4.280244, 4.716176, 0.0], [0.0, 0.786029, 21.322806]], "positions": [[0.733754, 2.531358, 16.564664], [1.42286, 4.890289, 16.56414], [-1.426104, 6.601274, 17.657867], [-0.697587, 8.960491, 17.65625], [-3.559669, 5.964984, 18.686523], [1.436253, 3.606808, 18.6848], [2.862525, 5.317978, 19.75145], [-0.705489, 7.676825, 19.749842], [0.726162, 4.662043, 20.790368], [-2.847336, 7.021708, 20.790803], [2.867857, 3.226393, 0.52699], [-0.705785, 5.584421, 0.52335], [0.725119, 2.57261, 1.57045], [-2.84776, 4.931025, 1.568329], [-1.423843, 6.624859, 2.612811], [3.574039, 4.302982, 2.615805], [0.726324, 1.286777, 3.680259], [1.419421, 3.656664, 3.659715], [-1.406613, 5.321734, 4.783068], [-0.715802, 7.715195, 4.789396], [3.566001, 5.574648, 15.579316], [-1.410447, 7.931184, 15.580421], [0.698234, 3.813968, 14.429272], [-2.822677, 6.171327, 14.428635], [-1.409921, 7.943728, 13.273356], [-0.714213, 5.586667, 13.273335], [0.735164, 2.536572, 12.298556], [1.422866, 4.895066, 12.298219], [-1.427413, 6.609936, 11.193319], [-0.694458, 8.967461, 11.194646], [0.712528, 1.269295, 10.18701], [1.445627, 3.62908, 10.18359], [-1.405891, 5.340279, 9.08465], [-0.717148, 7.703763, 9.081539], [0.73441, 4.651956, 8.095861], [1.424943, 2.291517, 8.110154], [2.828208, 4.085265, 6.969519], [-0.689883, 6.403139, 6.971308], [1.382683, 2.316995, 5.802031], [-3.510701, 4.705998, 5.805334], [0.733319, 7.247753, 16.565004], [-2.857374, 4.890291, 16.564486], [2.85377, 6.601778, 17.657736], [-0.696927, 4.243974, 17.656302], [0.721059, 5.964594, 18.686468], [1.435584, 8.323509, 18.685019], [-1.417925, 5.317015, 19.751285], [-0.70558, 2.961182, 19.750199], [0.725286, 9.379569, 20.792703], [1.431687, 7.024503, 20.790826], [-1.414434, 3.227163, 0.529906], [-0.707577, 0.873147, 0.523954], [0.725425, 7.290316, 1.576777], [1.438013, 4.933848, 1.563742], [-1.407992, 1.929711, 2.641285], [-0.700658, 4.285297, 2.633766], [0.740733, 5.984775, 3.66084], [-2.805115, 3.654796, 3.668161], [2.882493, 5.398593, 4.782107], [-0.705234, 3.005942, 4.77845], [-0.71451, 5.574538, 15.579478], [-1.41059, 3.215389, 15.580779], [0.697959, 8.529799, 14.429252], [1.457808, 6.171449, 14.429023], [-1.409672, 3.226478, 13.273906], [3.566776, 5.586554, 13.272819], [0.733884, 7.251847, 12.298452], [-2.856712, 4.893349, 12.298943], [2.851995, 6.610268, 11.194791], [-0.693746, 4.251261, 11.195658], [0.712538, 5.984805, 10.18079], [-2.835257, 3.624981, 10.185793], [2.876578, 5.347607, 9.083866], [-0.716799, 2.987353, 9.080313], [-3.543566, 4.652059, 8.107714], [1.425484, 7.012343, 8.09741], [-1.422454, 4.060898, 6.94119], [-0.683571, 1.707473, 6.948841], [1.466804, 7.030912, 5.78867], [0.745306, 4.690918, 5.771358]]}, "relaxed_by_dft_angstrom": {"symbols": ["Co", "Co", "Co", "Co", "Co", "Co", "Co", "Co", "Co", "Co", "Co", "Co", "Co", "Co", "Co", "Co", "Co", "Co", "Co", "Rh", "Co", "Co", "Co", "Co", "Co", "Co", "Co", "Co", "Co", "Co", "Co", "Co", "Co", "Co", "Co", "Co", "Co", "Co", "Co", "Co", "Co", "Co", "Co", "Co", "Co", "Co", "Co", "Co", "Co", "Co", "Co", "Co", "Co", "Co", "Co", "Co", "Co", "Co", "Co", "Co", "Co", "Co", "Co", "Co", "Co", "Co", "Co", "Co", "Co", "Co", "Co", "Co", "Co", "Co", "Co", "Co", "Co", "Co", "Co", "Co"], "cell": [[4.280244, 4.716176, 0.0], [-4.280244, 4.716176, 0.0], [0.0, 0.786029, 21.322806]], "positions": [[0.733046, 2.523033, 16.562623], [1.422188, 4.882215, 16.563125], [-1.428427, 6.593784, 17.655925], [-0.696322, 8.95337, 17.655801], [-3.562406, 5.965352, 18.686249], [1.438466, 3.60678, 18.685006], [2.860962, 5.316854, 19.752253], [-0.705401, 7.675019, 19.74918], [0.724387, 4.661376, 20.787993], [-2.845659, 7.023589, 20.790445], [2.86697, 3.230898, 0.524938], [-0.704713, 5.591618, 0.522032], [0.725969, 2.580976, 1.56962], [-2.849095, 4.939671, 1.567421], [-1.420452, 6.631426, 2.615173], [3.568424, 4.313784, 2.610434], [0.728129, 1.291942, 3.676708], [1.410897, 3.668442, 3.656508], [-1.396977, 5.320306, 4.779126], [-0.71815, 7.721943, 4.790367], [3.56607, 5.566227, 15.58148], [-1.410939, 7.924294, 15.58292], [0.696098, 3.804308, 14.430347], [-2.821307, 6.162389, 14.430876], [-1.410064, 7.949637, 13.27215], [-0.714149, 5.59111, 13.271529], [0.736134, 2.534994, 12.301399], [1.421975, 4.893995, 12.301602], [-1.430138, 6.60505, 11.195644], [-0.692299, 8.962074, 11.196739], [0.711279, 1.273724, 10.186725], [1.44639, 3.633465, 10.184952], [-1.406607, 5.337913, 9.08458], [-0.71948, 7.703561, 9.079987], [0.736951, 4.644579, 8.102237], [1.424833, 2.284398, 8.11192], [2.834142, 4.094838, 6.968574], [-0.694877, 6.391491, 6.970608], [1.379984, 2.310115, 5.80074], [-3.505298, 4.711846, 5.80749], [0.733023, 7.239247, 16.563266], [-2.858295, 4.881724, 16.563288], [2.85194, 6.594408, 17.655915], [-0.695476, 4.236874, 17.654308], [0.717994, 5.964563, 18.686643], [1.437991, 8.324257, 18.685849], [-1.420302, 5.314272, 19.749984], [-0.704167, 2.960768, 19.749454], [0.72385, 9.378779, 20.789666], [1.43209, 7.02734, 20.788547], [-1.415527, 3.232908, 0.528406], [-0.706091, 0.883618, 0.520847], [0.72588, 7.299827, 1.576247], [1.436347, 4.945587, 1.555943], [-1.408534, 1.936941, 2.639363], [-0.702903, 4.296465, 2.630865], [0.740176, 5.990454, 3.659673], [-2.80594, 3.660441, 3.670359], [2.88932, 5.406222, 4.780179], [-0.70286, 3.012765, 4.777468], [-0.71448, 5.566989, 15.582006], [-1.411244, 3.208142, 15.583564], [0.696642, 8.519735, 14.4312], [1.459593, 6.161789, 14.431319], [-1.409948, 3.231469, 13.273747], [3.567512, 5.591078, 13.270566], [0.734318, 7.249743, 12.303345], [-2.857315, 4.891233, 12.302794], [2.848941, 6.606474, 11.197577], [-0.691868, 4.24502, 11.19908], [0.707955, 5.991363, 10.180965], [-2.833956, 3.628131, 10.187014], [2.876678, 5.348556, 9.089079], [-0.718863, 2.985557, 9.078836], [-3.540564, 4.640806, 8.111754], [1.420265, 7.002944, 8.097858], [-1.418755, 4.058995, 6.940383], [-0.687178, 1.710544, 6.953131], [1.471245, 7.037181, 5.785913], [0.755017, 4.696705, 5.775187]]}}, {"cell": "clean (10-13) twin boundary", "dft_version": "0.2.0", "k_mesh": [5, 4, 2], "energy_eV": -492624.10364061885, "stress_GPa": [[1.2645, -0.041, 0.0491], [-0.041, -0.2056, 0.6245], [0.0491, 0.6245, -1.3736]], "total_site_moment_bohr_magnetons": 182.85, "start_made_by": "relaxation in the learned potential PET-OMat", "start_angstrom": {"symbols": ["Co", "Co", "Co", "Co", "Co", "Co", "Co", "Co", "Co", "Co", "Co", "Co", "Co", "Co", "Co", "Co", "Co", "Co", "Co", "Co", "Co", "Co", "Co", "Co", "Co", "Co", "Co", "Co", "Co", "Co", "Co", "Co", "Co", "Co", "Co", "Co", "Co", "Co", "Co", "Co", "Co", "Co", "Co", "Co", "Co", "Co", "Co", "Co", "Co", "Co", "Co", "Co", "Co", "Co", "Co", "Co", "Co", "Co", "Co", "Co", "Co", "Co", "Co", "Co", "Co", "Co", "Co", "Co", "Co", "Co", "Co", "Co", "Co", "Co", "Co", "Co", "Co", "Co", "Co", "Co", "Co", "Co", "Co", "Co", "Co", "Co", "Co", "Co", "Co", "Co", "Co", "Co", "Co", "Co", "Co", "Co"], "cell": [[7.4136, -0.0, -0.0], [-1.2356, 7.573413, -0.0], [-1.215007, 3.408036, 18.323157]], "positions": [[-0.071308, 6.622977, 14.481164], [2.400143, 10.134631, 14.23582], [1.165683, 8.470798, 15.61734], [-0.070311, 4.372035, 15.399248], [2.402095, 10.296046, 16.721732], [1.16606, 6.199172, 16.549107], [-0.068477, 4.54036, 17.865821], [-0.068237, 8.03134, 17.679883], [2.383431, 2.960263, 0.669732], [2.383671, 6.451243, 0.483794], [1.149134, 4.792431, 1.800508], [-0.086902, 0.695556, 1.627882], [2.385504, 6.619567, 2.950367], [1.149511, 2.520805, 2.732275], [-0.084949, 0.856972, 4.113794], [2.386501, 4.368625, 3.86845], [3.635179, 8.303129, 13.210129], [1.162331, 4.779273, 13.293184], [-0.075213, 2.949952, 12.064503], [-0.074289, 6.498415, 12.054003], [1.15883, 4.775444, 10.830948], [1.159183, 8.288173, 10.879035], [2.392717, 6.615387, 9.615849], [1.15929, 2.550564, 9.904503], [1.155904, 8.441039, 8.445111], [-0.077523, 4.376215, 8.733765], [1.156011, 2.70343, 7.470579], [1.156364, 6.216159, 7.518666], [2.389483, 4.493188, 6.295611], [2.390407, 8.041651, 6.285111], [1.152863, 6.21233, 5.05643], [1.151215, 2.688474, 5.139485], [2.399892, 6.622977, 14.481164], [4.871343, 10.134631, 14.23582], [3.636883, 8.470798, 15.61734], [2.400889, 4.372035, 15.399248], [4.873295, 10.296046, 16.721732], [3.63726, 6.199172, 16.549107], [2.402723, 4.54036, 17.865821], [2.402963, 8.03134, 17.679883], [4.854631, 2.960263, 0.669732], [4.854871, 6.451243, 0.483794], [3.620334, 4.792431, 1.800508], [2.384298, 0.695556, 1.627882], [4.856704, 6.619567, 2.950367], [3.620711, 2.520805, 2.732275], [2.386251, 0.856972, 4.113794], [4.857701, 4.368625, 3.86845], [-1.307221, 8.303129, 13.210129], [3.633531, 4.779273, 13.293184], [2.395987, 2.949952, 12.064503], [2.396911, 6.498415, 12.054003], [3.63003, 4.775444, 10.830948], [3.630383, 8.288173, 10.879035], [4.863917, 6.615387, 9.615849], [3.63049, 2.550564, 9.904503], [3.627104, 8.441039, 8.445111], [2.393677, 4.376215, 8.733765], [3.627211, 2.70343, 7.470579], [3.627564, 6.216159, 7.518666], [4.860683, 4.493188, 6.295611], [4.861607, 8.041651, 6.285111], [3.624063, 6.21233, 5.05643], [3.622415, 2.688474, 5.139485], [4.871092, 6.622977, 14.481164], [-0.071057, 10.134631, 14.23582], [-1.305517, 8.470798, 15.61734], [4.872089, 4.372035, 15.399248], [-0.069105, 10.296046, 16.721732], [-1.30514, 6.199172, 16.549107], [4.873923, 4.54036, 17.865821], [4.874163, 8.03134, 17.679883], [-0.087769, 2.960263, 0.669732], [-0.087529, 6.451243, 0.483794], [6.091534, 4.792431, 1.800508], [4.855498, 0.695556, 1.627882], [-0.085696, 6.619567, 2.950367], [6.091911, 2.520805, 2.732275], [4.857451, 0.856972, 4.113794], [-0.084699, 4.368625, 3.86845], [1.163979, 8.303129, 13.210129], [6.104731, 4.779273, 13.293184], [4.867187, 2.949952, 12.064503], [4.868111, 6.498415, 12.054003], [6.10123, 4.775444, 10.830948], [-1.312017, 8.288173, 10.879035], [-0.078483, 6.615387, 9.615849], [6.10169, 2.550564, 9.904503], [-1.315296, 8.441039, 8.445111], [4.864877, 4.376215, 8.733765], [6.098411, 2.70343, 7.470579], [6.098764, 6.216159, 7.518666], [-0.081717, 4.493188, 6.295611], [-0.080793, 8.041651, 6.285111], [6.095263, 6.21233, 5.05643], [6.093615, 2.688474, 5.139485]]}, "relaxed_by_dft_angstrom": {"symbols": ["Co", "Co", "Co", "Co", "Co", "Co", "Co", "Co", "Co", "Co", "Co", "Co", "Co", "Co", "Co", "Co", "Co", "Co", "Co", "Co", "Co", "Co", "Co", "Co", "Co", "Co", "Co", "Co", "Co", "Co", "Co", "Co", "Co", "Co", "Co", "Co", "Co", "Co", "Co", "Co", "Co", "Co", "Co", "Co", "Co", "Co", "Co", "Co", "Co", "Co", "Co", "Co", "Co", "Co", "Co", "Co", "Co", "Co", "Co", "Co", "Co", "Co", "Co", "Co", "Co", "Co", "Co", "Co", "Co", "Co", "Co", "Co", "Co", "Co", "Co", "Co", "Co", "Co", "Co", "Co", "Co", "Co", "Co", "Co", "Co", "Co", "Co", "Co", "Co", "Co", "Co", "Co", "Co", "Co", "Co", "Co"], "cell": [[7.4136, 0.0, 0.0], [-1.2356, 7.573413, 0.0], [-1.215007, 3.408036, 18.323157]], "positions": [[-0.06932, 6.64885, 14.47396], [2.400984, 10.188951, 14.239893], [1.166637, 8.493924, 15.610114], [-0.069882, 4.396785, 15.414468], [2.402877, 10.306472, 16.720107], [1.166482, 6.215333, 16.553379], [-0.067511, 4.54457, 17.866509], [-0.068581, 8.035026, 17.674411], [2.383775, 2.956576, 0.675203], [2.382705, 6.447033, 0.483105], [1.148712, 4.776269, 1.796236], [-0.087683, 0.68513, 1.629508], [2.385076, 6.594818, 2.935146], [1.148557, 2.497679, 2.739501], [-0.08579, 0.802652, 4.109722], [2.384514, 4.342753, 3.875654], [3.637808, 8.35349, 13.205769], [1.164238, 4.825351, 13.292336], [-0.073833, 2.960245, 12.063854], [-0.073758, 6.544958, 12.053278], [1.159217, 4.806254, 10.841246], [1.15712, 8.32475, 10.874947], [2.392562, 6.612077, 9.636264], [1.158405, 2.586865, 9.895426], [1.156789, 8.404738, 8.454189], [-0.077368, 4.379525, 8.713351], [1.158074, 2.666853, 7.474667], [1.155977, 6.185349, 7.508368], [2.388952, 4.446644, 6.296336], [2.389027, 8.031358, 6.285761], [1.150956, 6.166251, 5.057279], [1.148586, 2.638112, 5.143846], [2.40188, 6.64885, 14.47396], [4.872184, 10.188951, 14.239893], [3.637837, 8.493924, 15.610114], [2.401318, 4.396785, 15.414468], [4.874077, 10.306472, 16.720107], [3.637682, 6.215333, 16.553379], [2.403689, 4.54457, 17.866509], [2.402619, 8.035026, 17.674411], [4.854975, 2.956576, 0.675203], [4.853905, 6.447033, 0.483105], [3.619912, 4.776269, 1.796236], [2.383517, 0.68513, 1.629508], [4.856276, 6.594818, 2.935146], [3.619757, 2.497679, 2.739501], [2.38541, 0.802652, 4.109722], [4.855714, 4.342753, 3.875654], [-1.304592, 8.35349, 13.205769], [3.635438, 4.825351, 13.292336], [2.397367, 2.960245, 12.063854], [2.397442, 6.544958, 12.053278], [3.630417, 4.806254, 10.841246], [3.62832, 8.32475, 10.874947], [4.863762, 6.612077, 9.636264], [3.629605, 2.586865, 9.895426], [3.627989, 8.404738, 8.454189], [2.393832, 4.379525, 8.713351], [3.629274, 2.666853, 7.474667], [3.627177, 6.185349, 7.508368], [4.860152, 4.446644, 6.296336], [4.860227, 8.031358, 6.285761], [3.622156, 6.166251, 5.057279], [3.619786, 2.638112, 5.143846], [4.87308, 6.64885, 14.47396], [-0.070216, 10.188951, 14.239893], [-1.304563, 8.493924, 15.610114], [4.872518, 4.396785, 15.414468], [-0.068323, 10.306472, 16.720107], [-1.304718, 6.215333, 16.553379], [4.874889, 4.54457, 17.866509], [4.873819, 8.035026, 17.674411], [-0.087425, 2.956576, 0.675203], [-0.088495, 6.447033, 0.483105], [6.091112, 4.776269, 1.796236], [4.854717, 0.68513, 1.629508], [-0.086124, 6.594818, 2.935146], [6.090957, 2.497679, 2.739501], [4.85661, 0.802652, 4.109722], [-0.086686, 4.342753, 3.875654], [1.166608, 8.35349, 13.205769], [6.106638, 4.825351, 13.292336], [4.868567, 2.960245, 12.063854], [4.868642, 6.544958, 12.053278], [6.101617, 4.806254, 10.841246], [-1.31408, 8.32475, 10.874947], [-0.078638, 6.612077, 9.636264], [6.100805, 2.586865, 9.895426], [-1.314411, 8.404738, 8.454189], [4.865032, 4.379525, 8.713351], [6.100474, 2.666853, 7.474667], [6.098377, 6.185349, 7.508368], [-0.082248, 4.446644, 6.296336], [-0.082173, 8.031358, 6.285761], [6.093356, 6.166251, 5.057279], [6.090986, 2.638112, 5.143846]]}}, {"cell": "(10-13) twin boundary with one Rh", "site": "in place of one Co, 0.0 Å from site 4, with like sites only 2.47 Å apart, 12 neighbours at 2.51–2.58 Å and the next at 3.48, +0.8 µB", "energy_from_the_grain_eV": -0.246, "dft_version": "0.2.0", "k_mesh": [5, 4, 2], "energy_eV": -493908.0419682532, "stress_GPa": [[0.384, -0.0592, 0.0126], [-0.0592, -0.8215, 0.6569], [0.0126, 0.6569, -2.3162]], "total_site_moment_bohr_magnetons": 181.74, "start_made_by": "relaxation in the learned potential PET-OMat", "start_angstrom": {"symbols": ["Co", "Co", "Co", "Co", "Co", "Co", "Co", "Co", "Co", "Co", "Co", "Co", "Co", "Co", "Co", "Co", "Co", "Co", "Co", "Co", "Co", "Co", "Co", "Co", "Co", "Co", "Co", "Co", "Co", "Rh", "Co", "Co", "Co", "Co", "Co", "Co", "Co", "Co", "Co", "Co", "Co", "Co", "Co", "Co", "Co", "Co", "Co", "Co", "Co", "Co", "Co", "Co", "Co", "Co", "Co", "Co", "Co", "Co", "Co", "Co", "Co", "Co", "Co", "Co", "Co", "Co", "Co", "Co", "Co", "Co", "Co", "Co", "Co", "Co", "Co", "Co", "Co", "Co", "Co", "Co", "Co", "Co", "Co", "Co", "Co", "Co", "Co", "Co", "Co", "Co", "Co", "Co", "Co", "Co", "Co", "Co"], "cell": [[7.4136, 0.0, 0.0], [-1.2356, 7.573413, 0.0], [-1.215007, 3.408036, 18.323157]], "positions": [[-0.065116, 6.653848, 14.481402], [2.40464, 10.193521, 14.248106], [1.169021, 8.499071, 15.617137], [-0.067051, 4.401278, 15.42003], [2.40487, 10.311309, 16.723265], [1.169318, 6.219882, 16.556228], [-0.066263, 4.548789, 17.866378], [-0.066931, 8.039146, 17.675572], [2.383402, 2.961485, 0.673127], [2.383351, 6.450564, 0.481787], [1.147202, 4.781087, 1.793122], [-0.086331, 0.689405, 1.626295], [2.384743, 6.599203, 2.931904], [1.146675, 2.503782, 2.735618], [-0.086165, 0.801603, 4.105577], [2.377275, 4.350531, 3.869888], [3.644121, 8.357648, 13.219171], [1.166688, 4.82999, 13.301887], [-0.071854, 2.964175, 12.075503], [-0.072305, 6.548976, 12.064713], [1.159817, 4.811724, 10.853983], [1.152997, 8.329259, 10.894655], [2.391907, 6.618367, 9.648237], [1.156012, 2.592226, 9.908615], [1.143332, 8.418657, 8.500195], [-0.076997, 4.375378, 8.723989], [1.16375, 2.666442, 7.479833], [1.138742, 6.173647, 7.531204], [2.385723, 4.458592, 6.301246], [2.388323, 8.060774, 6.289673], [1.133329, 6.153566, 5.044058], [1.147875, 2.635739, 5.148106], [2.40628, 6.653225, 14.482053], [4.875805, 10.193395, 14.247342], [3.640032, 8.498734, 15.616622], [2.404123, 4.40117, 15.419368], [4.876022, 10.310797, 16.722599], [3.641078, 6.219466, 16.556451], [2.405248, 4.549946, 17.86508], [2.404748, 8.038723, 17.676449], [4.856837, 2.961271, 0.67292], [4.855718, 6.450709, 0.481254], [3.6196, 4.782362, 1.793973], [2.383584, 0.687578, 1.621914], [4.857776, 6.596717, 2.928388], [3.619918, 2.505062, 2.728825], [2.371521, 0.81405, 4.073809], [4.861165, 4.346831, 3.86827], [-1.298102, 8.358156, 13.213758], [3.638199, 4.82983, 13.301358], [2.398434, 2.966195, 12.075006], [2.398585, 6.548461, 12.064502], [3.631494, 4.813337, 10.852798], [3.624093, 8.329335, 10.894715], [4.864419, 6.615087, 9.651765], [3.629067, 2.593555, 9.912414], [3.642978, 8.418475, 8.498806], [2.389838, 4.387098, 8.72852], [3.63117, 2.710329, 7.505711], [3.642426, 6.172152, 7.532315], [4.863594, 4.445966, 6.300786], [4.89894, 8.020345, 6.291012], [3.637089, 6.152304, 5.042726], [3.614188, 2.68599, 5.118037], [4.877681, 6.65404, 14.481583], [-0.06665, 10.193499, 14.247611], [-1.302022, 8.499026, 15.61476], [4.875438, 4.401532, 15.419303], [-0.066502, 10.311185, 16.723143], [-1.301454, 6.219986, 16.55593], [4.877572, 4.54876, 17.866119], [4.876151, 8.038888, 17.674583], [-0.086493, 2.960276, 0.67274], [-0.088122, 6.45074, 0.481547], [6.091895, 4.778519, 1.791323], [4.855863, 0.687929, 1.620978], [-0.088005, 6.593136, 2.92969], [6.094207, 2.501432, 2.735072], [4.867878, 0.813716, 4.073006], [-0.089512, 4.337845, 3.875024], [1.173432, 8.35754, 13.219781], [6.109611, 4.829886, 13.302441], [4.870416, 2.965561, 12.075457], [4.870827, 6.548795, 12.06488], [6.103553, 4.809374, 10.855581], [-1.316912, 8.328434, 10.886211], [-0.080546, 6.610979, 9.651315], [6.103163, 2.589847, 9.910063], [-1.312345, 8.403778, 8.466367], [4.873217, 4.383339, 8.730065], [6.102184, 2.663926, 7.481311], [6.099525, 6.177288, 7.52134], [-0.084123, 4.4415, 6.300443], [-0.122664, 8.023324, 6.290181], [6.093746, 6.158561, 5.053915], [6.083768, 2.632016, 5.14847]]}, "relaxed_by_dft_angstrom": {"symbols": ["Co", "Co", "Co", "Co", "Co", "Co", "Co", "Co", "Co", "Co", "Co", "Co", "Co", "Co", "Co", "Co", "Co", "Co", "Co", "Co", "Co", "Co", "Co", "Co", "Co", "Co", "Co", "Co", "Co", "Rh", "Co", "Co", "Co", "Co", "Co", "Co", "Co", "Co", "Co", "Co", "Co", "Co", "Co", "Co", "Co", "Co", "Co", "Co", "Co", "Co", "Co", "Co", "Co", "Co", "Co", "Co", "Co", "Co", "Co", "Co", "Co", "Co", "Co", "Co", "Co", "Co", "Co", "Co", "Co", "Co", "Co", "Co", "Co", "Co", "Co", "Co", "Co", "Co", "Co", "Co", "Co", "Co", "Co", "Co", "Co", "Co", "Co", "Co", "Co", "Co", "Co", "Co", "Co", "Co", "Co", "Co"], "cell": [[7.4136, 0.0, 0.0], [-1.2356, 7.573413, 0.0], [-1.215007, 3.408036, 18.323157]], "positions": [[-0.065574, 6.647298, 14.480636], [2.404597, 10.188971, 14.251257], [1.169287, 8.495912, 15.614515], [-0.067278, 4.397483, 15.423544], [2.404854, 10.310534, 16.71905], [1.168789, 6.216488, 16.560357], [-0.067224, 4.550089, 17.861102], [-0.06719, 8.03668, 17.677923], [2.382498, 2.96343, 0.671544], [2.383824, 6.448539, 0.484399], [1.148713, 4.785561, 1.786855], [-0.085557, 0.690555, 1.63261], [2.386425, 6.609015, 2.923048], [1.147963, 2.507586, 2.738376], [-0.084861, 0.811592, 4.1019], [2.377652, 4.358913, 3.869952], [3.643653, 8.346729, 13.226108], [1.167626, 4.818429, 13.296979], [-0.072131, 2.953251, 12.077065], [-0.072959, 6.540652, 12.067409], [1.159471, 4.802062, 10.860554], [1.148163, 8.324827, 10.89614], [2.392005, 6.621158, 9.654394], [1.153924, 2.591465, 9.905079], [1.142816, 8.42454, 8.501203], [-0.080837, 4.374875, 8.724981], [1.163002, 2.675413, 7.4827], [1.136397, 6.184267, 7.525372], [2.381787, 4.4741, 6.301035], [2.388593, 8.041673, 6.289809], [1.1336, 6.165863, 5.048804], [1.151042, 2.647744, 5.145848], [2.406146, 6.644325, 14.480721], [4.875579, 10.187335, 14.250328], [3.639214, 8.49573, 15.614179], [2.403205, 4.39622, 15.425678], [4.876897, 10.310039, 16.717822], [3.640302, 6.216175, 16.560264], [2.405628, 4.550972, 17.863077], [2.405047, 8.034078, 17.681383], [4.858379, 2.96335, 0.67072], [4.855757, 6.449581, 0.483369], [3.619843, 4.784441, 1.791758], [2.383112, 0.688124, 1.625575], [4.85823, 6.602368, 2.921469], [3.620638, 2.503054, 2.733523], [2.370836, 0.821787, 4.07636], [4.865127, 4.348294, 3.86567], [-1.298056, 8.348947, 13.215307], [3.639019, 4.818227, 13.295295], [2.398896, 2.953993, 12.073734], [2.3977, 6.53957, 12.065985], [3.629213, 4.802891, 10.857741], [3.623381, 8.323688, 10.89515], [4.862503, 6.611999, 9.655035], [3.626076, 2.588401, 9.906797], [3.644656, 8.423918, 8.497647], [2.388405, 4.39326, 8.726805], [3.630113, 2.72316, 7.504403], [3.644659, 6.180675, 7.525454], [4.869815, 4.457985, 6.299476], [4.903326, 8.029134, 6.290387], [3.638349, 6.161641, 5.048168], [3.616824, 2.707745, 5.111822], [4.877187, 6.646901, 14.480531], [-0.066684, 10.187106, 14.250006], [-1.302185, 8.496084, 15.610865], [4.874403, 4.396978, 15.424515], [-0.066362, 10.310466, 16.71897], [-1.302503, 6.21715, 16.559773], [4.878565, 4.548827, 17.861825], [4.876195, 8.036982, 17.677482], [-0.086298, 2.962356, 0.668177], [-0.087617, 6.451801, 0.482085], [6.093492, 4.783222, 1.785104], [4.856055, 0.687133, 1.62518], [-0.086892, 6.596718, 2.925138], [6.094208, 2.50393, 2.737065], [4.870248, 0.82124, 4.077038], [-0.089317, 4.339316, 3.872626], [1.174924, 8.347286, 13.226583], [6.109679, 4.819531, 13.297464], [4.871066, 2.953602, 12.075034], [4.869785, 6.540296, 12.066709], [6.101888, 4.799373, 10.862481], [-1.318063, 8.321216, 10.881039], [-0.080263, 6.606115, 9.652435], [6.099835, 2.587665, 9.907151], [-1.311716, 8.409524, 8.468874], [4.872292, 4.381393, 8.730753], [6.10282, 2.670626, 7.482999], [6.098152, 6.184485, 7.521274], [-0.083945, 4.45312, 6.29842], [-0.126555, 8.032699, 6.291436], [6.093501, 6.169112, 5.053897], [6.086962, 2.641916, 5.145703]]}}, {"cell": "(10-13) twin boundary with one Rh", "site": "in place of one Co, 0.0 Å from site 7, with like sites only 2.45 Å apart, 12 neighbours at 2.46–2.59 Å and the next at 3.43, +0.8 µB", "energy_from_the_grain_eV": -0.089, "dft_version": "0.2.0", "k_mesh": [5, 4, 2], "energy_eV": -493907.88476081553, "stress_GPa": [[0.3326, -0.0507, 0.0045], [-0.0507, -1.0653, 0.6343], [0.0045, 0.6343, -2.3181]], "total_site_moment_bohr_magnetons": 181.77, "start_made_by": "relaxation in the learned potential PET-OMat", "start_angstrom": {"symbols": ["Co", "Co", "Co", "Co", "Co", "Co", "Co", "Co", "Co", "Co", "Co", "Co", "Co", "Co", "Co", "Co", "Co", "Rh", "Co", "Co", "Co", "Co", "Co", "Co", "Co", "Co", "Co", "Co", "Co", "Co", "Co", "Co", "Co", "Co", "Co", "Co", "Co", "Co", "Co", "Co", "Co", "Co", "Co", "Co", "Co", "Co", "Co", "Co", "Co", "Co", "Co", "Co", "Co", "Co", "Co", "Co", "Co", "Co", "Co", "Co", "Co", "Co", "Co", "Co", "Co", "Co", "Co", "Co", "Co", "Co", "Co", "Co", "Co", "Co", "Co", "Co", "Co", "Co", "Co", "Co", "Co", "Co", "Co", "Co", "Co", "Co", "Co", "Co", "Co", "Co", "Co", "Co", "Co", "Co", "Co", "Co"], "cell": [[7.4136, 0.0, 0.0], [-1.2356, 7.573413, 0.0], [-1.215007, 3.408036, 18.323157]], "positions": [[-0.083068, 6.675641, 14.497848], [2.40283, 10.196743, 14.245563], [1.174611, 8.495318, 15.627228], [-0.082125, 4.394677, 15.45916], [2.407701, 10.307148, 16.735427], [1.169933, 6.218532, 16.562672], [-0.065772, 4.550055, 17.884742], [-0.066382, 8.036233, 17.686157], [2.384959, 2.961053, 0.684925], [2.385058, 6.449699, 0.495712], [1.148338, 4.780061, 1.804174], [-0.087471, 0.688527, 1.639522], [2.385122, 6.597792, 2.942099], [1.149269, 2.500871, 2.744717], [-0.086931, 0.805552, 4.114314], [2.383033, 4.346058, 3.879535], [3.646986, 8.3675, 13.21106], [1.167258, 4.815303, 13.294444], [-0.08932, 2.926705, 12.040411], [-0.090114, 6.577904, 12.035656], [1.160285, 4.812857, 10.795798], [1.153106, 8.326187, 10.867186], [2.394822, 6.619423, 9.628524], [1.158454, 2.586953, 9.880857], [1.158804, 8.408675, 8.449306], [-0.07969, 4.384327, 8.704803], [1.160575, 2.670828, 7.469799], [1.156054, 6.188466, 7.505245], [2.388211, 4.450494, 6.294777], [2.388699, 8.034246, 6.285607], [1.150403, 6.16971, 5.059442], [1.14418, 2.640961, 5.143865], [2.425227, 6.67517, 14.495581], [4.877294, 10.201964, 14.246889], [3.642465, 8.506343, 15.621373], [2.41972, 4.394127, 15.458583], [4.873401, 10.30964, 16.737318], [3.642838, 6.223566, 16.569463], [2.40634, 4.550091, 17.883898], [2.40601, 8.037163, 17.688027], [4.8564, 2.960598, 0.687009], [4.85468, 6.451083, 0.496075], [3.620054, 4.77918, 1.805146], [2.384714, 0.687268, 1.640585], [4.855984, 6.597498, 2.942409], [3.620097, 2.500588, 2.745871], [2.384271, 0.805862, 4.114096], [4.854119, 4.345631, 3.881345], [-1.304395, 8.355381, 13.21132], [3.673213, 4.836694, 13.301819], [2.415184, 2.921325, 12.041907], [2.419381, 6.57754, 12.034966], [3.629516, 4.809116, 10.845135], [3.62839, 8.338656, 10.870819], [4.861403, 6.616106, 9.635634], [3.631315, 2.592612, 9.887769], [3.629837, 8.408293, 8.450919], [2.39936, 4.384297, 8.705021], [3.633672, 2.670174, 7.47231], [3.62803, 6.189828, 7.506224], [4.859489, 4.449925, 6.297909], [4.859406, 8.034854, 6.285598], [3.621702, 6.169174, 5.059855], [3.614971, 2.640829, 5.145967], [4.8755, 6.660307, 14.486394], [-0.065982, 10.139136, 14.284451], [-1.310047, 8.498526, 15.628214], [4.874921, 4.402149, 15.431226], [-0.066191, 10.306048, 16.744299], [-1.303866, 6.220554, 16.569614], [4.87623, 4.54788, 17.880471], [4.874471, 8.03995, 17.690371], [-0.087495, 2.961189, 0.686408], [-0.088524, 6.449918, 0.496688], [6.090376, 4.779569, 1.806342], [4.856151, 0.688363, 1.640013], [-0.086461, 6.598048, 2.942339], [6.091579, 2.500952, 2.746711], [4.855445, 0.805644, 4.11445], [-0.087989, 4.346236, 3.879598], [1.176485, 8.345164, 13.213046], [6.07394, 4.840246, 13.302047], [4.870703, 2.96793, 12.063974], [4.86869, 6.560913, 12.052154], [6.103887, 4.812182, 10.844422], [-1.320132, 8.329644, 10.866779], [-0.080881, 6.617655, 9.626288], [6.098714, 2.596532, 9.887193], [-1.315014, 8.409187, 8.45039], [4.866148, 4.386551, 8.713307], [6.101852, 2.670544, 7.472254], [6.097231, 6.189816, 7.506289], [-0.083169, 4.450402, 6.294563], [-0.082951, 8.034616, 6.286323], [6.092452, 6.169215, 5.059969], [6.086764, 2.640831, 5.146272]]}, "relaxed_by_dft_angstrom": {"symbols": ["Co", "Co", "Co", "Co", "Co", "Co", "Co", "Co", "Co", "Co", "Co", "Co", "Co", "Co", "Co", "Co", "Co", "Rh", "Co", "Co", "Co", "Co", "Co", "Co", "Co", "Co", "Co", "Co", "Co", "Co", "Co", "Co", "Co", "Co", "Co", "Co", "Co", "Co", "Co", "Co", "Co", "Co", "Co", "Co", "Co", "Co", "Co", "Co", "Co", "Co", "Co", "Co", "Co", "Co", "Co", "Co", "Co", "Co", "Co", "Co", "Co", "Co", "Co", "Co", "Co", "Co", "Co", "Co", "Co", "Co", "Co", "Co", "Co", "Co", "Co", "Co", "Co", "Co", "Co", "Co", "Co", "Co", "Co", "Co", "Co", "Co", "Co", "Co", "Co", "Co", "Co", "Co", "Co", "Co", "Co", "Co"], "cell": [[7.4136, 0.0, 0.0], [-1.2356, 7.573413, 0.0], [-1.215007, 3.408036, 18.323157]], "positions": [[-0.087653, 6.677975, 14.499472], [2.401252, 10.192797, 14.243532], [1.176036, 8.491522, 15.628085], [-0.0804, 4.390425, 15.457697], [2.406826, 10.306581, 16.732055], [1.168873, 6.214234, 16.56634], [-0.065666, 4.551682, 17.886327], [-0.06616, 8.037594, 17.685249], [2.384751, 2.964459, 0.684632], [2.385509, 6.451617, 0.496534], [1.148751, 4.784432, 1.800997], [-0.088233, 0.690015, 1.645147], [2.384988, 6.601688, 2.939651], [1.149741, 2.504731, 2.746831], [-0.086817, 0.810813, 4.115039], [2.382872, 4.35216, 3.878678], [3.646192, 8.359817, 13.213216], [1.167575, 4.803223, 13.293044], [-0.089935, 2.917429, 12.042445], [-0.090534, 6.565819, 12.037254], [1.160165, 4.810512, 10.793496], [1.15332, 8.312727, 10.857314], [2.397587, 6.616772, 9.623766], [1.157905, 2.590304, 9.890721], [1.159593, 8.41148, 8.448637], [-0.079575, 4.385387, 8.703837], [1.162552, 2.67679, 7.472886], [1.157104, 6.194668, 7.504497], [2.389862, 4.456247, 6.29187], [2.387878, 8.041502, 6.285728], [1.149704, 6.178387, 5.062586], [1.144469, 2.649003, 5.142815], [2.428264, 6.672139, 14.499412], [4.877395, 10.197943, 14.243988], [3.642467, 8.508321, 15.619727], [2.416963, 4.388813, 15.458792], [4.873502, 10.310969, 16.734238], [3.642763, 6.222834, 16.572925], [2.40621, 4.55065, 17.885701], [2.405429, 8.036491, 17.691225], [4.856271, 2.960748, 0.688743], [4.854639, 6.451827, 0.500545], [3.620255, 4.781981, 1.804432], [2.384303, 0.688657, 1.643535], [4.856475, 6.601487, 2.939471], [3.619993, 2.504988, 2.746624], [2.384555, 0.810967, 4.114027], [4.854289, 4.351326, 3.880781], [-1.305826, 8.344402, 13.20934], [3.680547, 4.831083, 13.302004], [2.41664, 2.909443, 12.044695], [2.419387, 6.568245, 12.037289], [3.628856, 4.798997, 10.850701], [3.630197, 8.337531, 10.868759], [4.860895, 6.608188, 9.635551], [3.629043, 2.589021, 9.88619], [3.631328, 8.408622, 8.44965], [2.399226, 4.385761, 8.704779], [3.635845, 2.674221, 7.472494], [3.628748, 6.198273, 7.501193], [4.860085, 4.45601, 6.297389], [4.860168, 8.041381, 6.285438], [3.621279, 6.178013, 5.061768], [3.615422, 2.649233, 5.143215], [4.875099, 6.661829, 14.49184], [-0.065401, 10.125534, 14.284508], [-1.312517, 8.497616, 15.629708], [4.874127, 4.40006, 15.438179], [-0.066245, 10.30818, 16.738803], [-1.305094, 6.216509, 16.575752], [4.875337, 4.548083, 17.880136], [4.874174, 8.039219, 17.692796], [-0.087708, 2.962838, 0.686919], [-0.089317, 6.452084, 0.497606], [6.091165, 4.781935, 1.804819], [4.856377, 0.689171, 1.645745], [-0.085972, 6.602222, 2.939942], [6.091299, 2.504978, 2.748261], [4.855193, 0.810767, 4.114882], [-0.087097, 4.352414, 3.878438], [1.176203, 8.329869, 13.213225], [6.067315, 4.83444, 13.301547], [4.870445, 2.960585, 12.06021], [4.867863, 6.55569, 12.051827], [6.103034, 4.800779, 10.848869], [-1.322331, 8.320117, 10.857478], [-0.081318, 6.614255, 9.62063], [6.09796, 2.59356, 9.884324], [-1.312652, 8.411633, 8.44932], [4.865786, 4.388334, 8.711422], [6.103625, 2.673928, 7.472112], [6.09727, 6.197622, 7.502049], [-0.08349, 4.456406, 6.292243], [-0.082245, 8.041587, 6.286758], [6.092418, 6.177881, 5.06189], [6.087294, 2.649486, 5.143038]]}}, {"cell": "(10-13) twin boundary with one Rh", "site": "in place of one Co, 0.0 Å from site 9, with like sites only 2.47 Å apart, 12 neighbours at 2.49–2.53 Å and the next at 3.45, +0.7 µB", "energy_from_the_grain_eV": -0.007, "dft_version": "0.2.0", "k_mesh": [5, 4, 2], "energy_eV": -493907.8031261635, "stress_GPa": [[0.3773, -0.0582, 0.0077], [-0.0582, -1.1803, 0.5346], [0.0077, 0.5346, -2.3078]], "total_site_moment_bohr_magnetons": 181.75, "start_made_by": "relaxation in the learned potential PET-OMat", "start_angstrom": {"symbols": ["Co", "Co", "Co", "Rh", "Co", "Co", "Co", "Co", "Co", "Co", "Co", "Co", "Co", "Co", "Co", "Co", "Co", "Co", "Co", "Co", "Co", "Co", "Co", "Co", "Co", "Co", "Co", "Co", "Co", "Co", "Co", "Co", "Co", "Co", "Co", "Co", "Co", "Co", "Co", "Co", "Co", "Co", "Co", "Co", "Co", "Co", "Co", "Co", "Co", "Co", "Co", "Co", "Co", "Co", "Co", "Co", "Co", "Co", "Co", "Co", "Co", "Co", "Co", "Co", "Co", "Co", "Co", "Co", "Co", "Co", "Co", "Co", "Co", "Co", "Co", "Co", "Co", "Co", "Co", "Co", "Co", "Co", "Co", "Co", "Co", "Co", "Co", "Co", "Co", "Co", "Co", "Co", "Co", "Co", "Co", "Co"], "cell": [[7.4136, 0.0, 0.0], [-1.2356, 7.573413, 0.0], [-1.215007, 3.408036, 18.323157]], "positions": [[-0.066006, 6.70189, 14.460507], [2.405394, 10.18508, 14.23861], [1.173552, 8.500513, 15.615902], [-0.068281, 4.403066, 15.418533], [2.406016, 10.305292, 16.735223], [1.182949, 6.252074, 16.580523], [-0.066398, 4.554132, 17.916986], [-0.066329, 8.041477, 17.689982], [2.386689, 2.965952, 0.69214], [2.386957, 6.454191, 0.502967], [1.149568, 4.782198, 1.81009], [-0.090388, 0.691883, 1.64663], [2.386114, 6.599598, 2.948253], [1.149369, 2.502184, 2.751131], [-0.086733, 0.807462, 4.119951], [2.383736, 4.347259, 3.885099], [3.63855, 8.340573, 13.209232], [1.183748, 4.829033, 13.256573], [-0.072671, 2.963847, 12.060026], [-0.072419, 6.550368, 12.044029], [1.15999, 4.810135, 10.83073], [1.15379, 8.32721, 10.86914], [2.393042, 6.616339, 9.634102], [1.15835, 2.589746, 9.892808], [1.157947, 8.40734, 8.452849], [-0.076064, 4.381641, 8.710198], [1.160806, 2.669834, 7.476796], [1.156615, 6.188397, 7.51002], [2.388869, 4.450057, 6.300754], [2.389097, 8.034441, 6.290371], [1.150816, 6.169862, 5.064366], [1.145417, 2.642088, 5.150163], [2.403401, 6.642054, 14.478532], [4.850189, 10.167593, 14.221248], [3.637648, 8.490026, 15.617188], [2.43715, 4.391388, 15.41798], [4.855693, 10.284217, 16.757257], [3.639679, 6.223608, 16.564296], [2.40445, 4.551247, 17.873773], [2.407104, 8.046071, 17.691884], [4.855274, 2.962073, 0.686375], [4.852116, 6.456256, 0.504357], [3.620917, 4.781576, 1.81061], [2.388128, 0.691762, 1.64606], [4.855433, 6.599797, 2.948983], [3.621281, 2.503732, 2.750829], [2.385088, 0.807297, 4.119553], [4.854774, 4.347856, 3.886001], [-1.307375, 8.356413, 13.196822], [3.638253, 4.82532, 13.286483], [2.401027, 2.96192, 12.055019], [2.401317, 6.545926, 12.046437], [3.632403, 4.809094, 10.83649], [3.626235, 8.32873, 10.875875], [4.863358, 6.616313, 9.634885], [3.629942, 2.588747, 9.892244], [3.629239, 8.407853, 8.45579], [2.396173, 4.382733, 8.712472], [3.631902, 2.669467, 7.476989], [3.627735, 6.188953, 7.511012], [4.859655, 4.450028, 6.301113], [4.859708, 8.034669, 6.290691], [3.621788, 6.170146, 5.065222], [3.616633, 2.641601, 5.150483], [4.878843, 6.648082, 14.479191], [-0.044702, 10.166276, 14.218065], [-1.304901, 8.51153, 15.613706], [4.840555, 4.395199, 15.418042], [-0.04841, 10.284444, 16.757117], [-1.315603, 6.255167, 16.579115], [4.878206, 4.552793, 17.873493], [4.872546, 8.041771, 17.691136], [-0.08808, 2.965519, 0.693431], [-0.087965, 6.450941, 0.505609], [6.089247, 4.782264, 1.810243], [4.855686, 0.693477, 1.639688], [-0.086143, 6.600857, 2.947817], [6.090466, 2.504102, 2.750659], [4.855919, 0.806971, 4.118044], [-0.087623, 4.347495, 3.884036], [1.184008, 8.351353, 13.196279], [6.090952, 4.829275, 13.257137], [4.866992, 2.957663, 12.057131], [4.868125, 6.549497, 12.048966], [6.10219, 4.809711, 10.831854], [-1.315588, 8.328451, 10.869222], [-0.078948, 6.615009, 9.632], [6.100991, 2.589212, 9.893259], [-1.313354, 8.407342, 8.452654], [4.866041, 4.382735, 8.71264], [6.102508, 2.669811, 7.477159], [6.098552, 6.188278, 7.510208], [-0.082693, 4.449948, 6.299678], [-0.082327, 8.034327, 6.290064], [6.093037, 6.17005, 5.064717], [6.087804, 2.6418, 5.150286]]}, "relaxed_by_dft_angstrom": {"symbols": ["Co", "Co", "Co", "Rh", "Co", "Co", "Co", "Co", "Co", "Co", "Co", "Co", "Co", "Co", "Co", "Co", "Co", "Co", "Co", "Co", "Co", "Co", "Co", "Co", "Co", "Co", "Co", "Co", "Co", "Co", "Co", "Co", "Co", "Co", "Co", "Co", "Co", "Co", "Co", "Co", "Co", "Co", "Co", "Co", "Co", "Co", "Co", "Co", "Co", "Co", "Co", "Co", "Co", "Co", "Co", "Co", "Co", "Co", "Co", "Co", "Co", "Co", "Co", "Co", "Co", "Co", "Co", "Co", "Co", "Co", "Co", "Co", "Co", "Co", "Co", "Co", "Co", "Co", "Co", "Co", "Co", "Co", "Co", "Co", "Co", "Co", "Co", "Co", "Co", "Co", "Co", "Co", "Co", "Co", "Co", "Co"], "cell": [[7.4136, 0.0, 0.0], [-1.2356, 7.573413, 0.0], [-1.215007, 3.408036, 18.323157]], "positions": [[-0.066833, 6.701673, 14.459205], [2.404981, 10.175749, 14.231908], [1.174999, 8.49455, 15.615757], [-0.067929, 4.402714, 15.410647], [2.406083, 10.302805, 16.732774], [1.183436, 6.254266, 16.585919], [-0.066534, 4.554022, 17.917899], [-0.067584, 8.047066, 17.692575], [2.387187, 2.968116, 0.693303], [2.387287, 6.458357, 0.504521], [1.150418, 4.785653, 1.809952], [-0.0912, 0.695488, 1.649153], [2.386141, 6.604362, 2.947561], [1.149366, 2.507882, 2.750917], [-0.086807, 0.812916, 4.122581], [2.383319, 4.355369, 3.885272], [3.636169, 8.327336, 13.212025], [1.184165, 4.81769, 13.256767], [-0.072059, 2.955808, 12.059774], [-0.072976, 6.542177, 12.048164], [1.15881, 4.800588, 10.832868], [1.152013, 8.318968, 10.865663], [2.393139, 6.612178, 9.634346], [1.157326, 2.58726, 9.89293], [1.158866, 8.408276, 8.452361], [-0.07624, 4.382642, 8.709463], [1.162852, 2.674497, 7.477801], [1.156962, 6.19524, 7.507356], [2.389504, 4.456141, 6.299945], [2.389342, 8.040962, 6.291367], [1.150361, 6.178913, 5.066794], [1.14475, 2.651097, 5.147985], [2.402643, 6.629739, 14.482955], [4.844155, 10.157665, 14.217957], [3.635956, 8.482207, 15.616709], [2.440081, 4.385843, 15.418959], [4.856582, 10.283006, 16.752841], [3.638803, 6.223376, 16.566952], [2.4046, 4.552787, 17.873061], [2.409178, 8.05165, 17.694932], [4.854969, 2.961247, 0.688245], [4.851549, 6.46123, 0.505786], [3.620856, 4.781976, 1.813614], [2.388396, 0.695282, 1.648543], [4.855781, 6.6039, 2.947899], [3.620935, 2.510444, 2.751796], [2.384848, 0.81322, 4.123274], [4.855284, 4.355633, 3.885579], [-1.311423, 8.348786, 13.197684], [3.638566, 4.814132, 13.281736], [2.401764, 2.954331, 12.051599], [2.402624, 6.53843, 12.045473], [3.632566, 4.79992, 10.840671], [3.62545, 8.322712, 10.874641], [4.864243, 6.611618, 9.634304], [3.628256, 2.585022, 9.88978], [3.630785, 8.409265, 8.457625], [2.396347, 4.384046, 8.711862], [3.634157, 2.67338, 7.478157], [3.627956, 6.19609, 7.508621], [4.860093, 4.456495, 6.300174], [4.859237, 8.042011, 6.291424], [3.621375, 6.179916, 5.068865], [3.616587, 2.650152, 5.148904], [4.879014, 6.637206, 14.481725], [-0.039193, 10.152003, 14.215104], [-1.305325, 8.506962, 15.61138], [4.837305, 4.389717, 15.418581], [-0.048162, 10.283568, 16.75209], [-1.31725, 6.257506, 16.583243], [4.877987, 4.554012, 17.872055], [4.870832, 8.046146, 17.692699], [-0.088535, 2.967591, 0.695472], [-0.08808, 6.456129, 0.503589], [6.089425, 4.786142, 1.809497], [4.855231, 0.69714, 1.642807], [-0.085896, 6.607281, 2.945827], [6.090886, 2.509765, 2.751835], [4.856001, 0.813494, 4.117648], [-0.08774, 4.357239, 3.880704], [1.18897, 8.34067, 13.19514], [6.091627, 4.819678, 13.256846], [4.867345, 2.948616, 12.057323], [4.86636, 6.544389, 12.048552], [6.102143, 4.801464, 10.834023], [-1.315089, 8.320702, 10.866803], [-0.078817, 6.610947, 9.631125], [6.100193, 2.586923, 9.894572], [-1.311544, 8.408852, 8.45319], [4.865519, 4.383523, 8.711938], [6.104222, 2.674188, 7.479235], [6.098896, 6.195845, 7.507097], [-0.08223, 4.456118, 6.298291], [-0.082185, 8.040936, 6.289546], [6.092392, 6.179492, 5.067171], [6.087931, 2.650463, 5.148997]]}}, {"cell": "clean Σ7(0001) twist boundary", "dft_version": "0.2.0", "k_mesh": [5, 5, 2], "energy_eV": -431046.17620130535, "stress_GPa": [[-1.3442, -0.006, 0.0108], [-0.006, -1.329, -0.0313], [0.0108, -0.0313, -3.2466]], "total_site_moment_bohr_magnetons": 160.09, "start_made_by": "relaxation in the learned potential PET-OMat", "start_angstrom": {"symbols": ["Co", "Co", "Co", "Co", "Co", "Co", "Co", "Co", "Co", "Co", "Co", "Co", "Co", "Co", "Co", "Co", "Co", "Co", "Co", "Co", "Co", "Co", "Co", "Co", "Co", "Co", "Co", "Co", "Co", "Co", "Co", "Co", "Co", "Co", "Co", "Co", "Co", "Co", "Co", "Co", "Co", "Co", "Co", "Co", "Co", "Co", "Co", "Co", "Co", "Co", "Co", "Co", "Co", "Co", "Co", "Co", "Co", "Co", "Co", "Co", "Co", "Co", "Co", "Co", "Co", "Co", "Co", "Co", "Co", "Co", "Co", "Co", "Co", "Co", "Co", "Co", "Co", "Co", "Co", "Co", "Co", "Co", "Co", "Co"], "cell": [[6.178, 2.140122, 0.0], [1.2356, 6.420366, 0.0], [1.2356, -3.56687, 24.167073]], "positions": [[3.109958, 3.232717, 21.205928], [8.099019, 4.728176, 19.216501], [3.102737, -1.06841, 21.168282], [1.842533, -1.735277, 19.167559], [4.30839, 1.082923, 21.205928], [3.066512, 0.329176, 19.167559], [5.570951, 3.195693, 21.205928], [4.329766, 2.503778, 19.193029], [5.565366, -1.063092, 21.180393], [5.607125, 4.547676, 19.216501], [6.792076, 1.072266, 21.168282], [5.461155, 0.375604, 19.216501], [8.036886, 3.227232, 21.168282], [6.844653, 2.497068, 19.167559], [0.62075, 0.366037, 1.018913], [8.038783, 4.641519, 23.182431], [1.853599, 2.504658, 1.017459], [1.856845, -1.771724, 23.183884], [3.093213, 4.64079, 1.018913], [3.09092, 0.359794, 23.183884], [4.332936, 6.784751, 1.018913], [4.329766, 2.503778, 23.198662], [4.329766, 2.503778, 1.002681], [4.326596, -1.777195, 23.182431], [5.568612, 4.647761, 1.017459], [5.56632, 0.366766, 23.182431], [6.802687, 6.77928, 1.017459], [6.805933, 2.502897, 23.183884], [0.560513, 0.27938, 4.984842], [5.549575, 1.774838, 2.995415], [1.814879, 2.510487, 5.033784], [0.622646, 1.780323, 3.033061], [3.198378, 4.631952, 4.984842], [1.867456, 3.935289, 3.033061], [3.052408, 0.459879, 4.984842], [3.094166, 6.070648, 3.02095], [4.329766, 2.503778, 5.008314], [3.088582, 1.811862, 2.995415], [5.593021, 4.678379, 5.033784], [4.351142, 3.924633, 2.995415], [6.816999, 6.742833, 5.033784], [5.556796, 6.075965, 3.033061], [1.35106, -1.677017, 15.078952], [6.196111, 0.234161, 17.068379], [4.862754, 3.838095, 15.116598], [3.460077, 3.582513, 17.117321], [7.140845, 2.893567, 15.078952], [5.698824, 2.717583, 17.117321], [3.261794, -0.125582, 15.078952], [1.858566, -0.349718, 17.091851], [6.800966, 5.357274, 15.104486], [4.126539, -1.165478, 17.068379], [2.90772, 2.2982, 15.116598], [7.609048, 4.162406, 17.068379], [5.218825, 1.375039, 15.116598], [3.830398, 1.211237, 17.117321], [2.564355, 4.742569, 11.098894], [6.095178, 0.264987, 13.102449], [4.855951, 3.824851, 11.100347], [3.448776, 3.620003, 13.100996], [7.151322, 2.913273, 11.098894], [5.736941, 2.708625, 13.100996], [3.273622, -0.144509, 11.098894], [1.858566, -0.349718, 13.086218], [6.800966, 5.357274, 11.115126], [5.38591, 5.152064, 13.102449], [2.922591, 2.298931, 11.100347], [1.508211, 2.094282, 13.102449], [5.210756, 1.387552, 11.100347], [3.803581, 1.182705, 13.100996], [2.463421, 4.773394, 7.132964], [7.308473, 6.684573, 9.122391], [4.829134, 3.796319, 7.084023], [3.440708, 3.632517, 9.084745], [1.050484, 0.84515, 7.132964], [5.751812, 2.709356, 9.084745], [4.532993, 6.173033, 7.132964], [1.858566, -0.349718, 9.096857], [6.800966, 5.357274, 7.109492], [5.397738, 5.133138, 9.122391], [2.960709, 2.289972, 7.084023], [1.518688, 2.113989, 9.122391], [5.199456, 1.425042, 7.084023], [3.796779, 1.169461, 9.084745]]}, "relaxed_by_dft_angstrom": {"symbols": ["Co", "Co", "Co", "Co", "Co", "Co", "Co", "Co", "Co", "Co", "Co", "Co", "Co", "Co", "Co", "Co", "Co", "Co", "Co", "Co", "Co", "Co", "Co", "Co", "Co", "Co", "Co", "Co", "Co", "Co", "Co", "Co", "Co", "Co", "Co", "Co", "Co", "Co", "Co", "Co", "Co", "Co", "Co", "Co", "Co", "Co", "Co", "Co", "Co", "Co", "Co", "Co", "Co", "Co", "Co", "Co", "Co", "Co", "Co", "Co", "Co", "Co", "Co", "Co", "Co", "Co", "Co", "Co", "Co", "Co", "Co", "Co", "Co", "Co", "Co", "Co", "Co", "Co", "Co", "Co", "Co", "Co", "Co", "Co"], "cell": [[6.178, 2.140122, 0.0], [1.2356, 6.420366, 0.0], [1.2356, -3.56687, 24.167073]], "positions": [[3.113488, 3.237392, 21.178122], [8.104955, 4.732617, 19.207993], [3.109112, -1.064983, 21.14821], [1.845696, -1.74068, 19.164713], [4.302576, 1.083643, 21.178122], [3.06961, 0.334617, 19.164713], [5.573234, 3.190298, 21.178122], [4.329766, 2.503778, 19.206269], [5.565366, -1.063092, 21.175832], [5.608003, 4.540315, 19.207993], [6.791856, 1.065032, 21.14821], [5.454341, 0.378523, 19.207993], [8.030731, 3.231041, 21.14821], [6.838393, 2.497031, 19.164713], [0.619379, 0.366729, 1.002921], [8.040153, 4.640826, 23.198422], [1.853692, 2.502887, 0.995248], [1.855358, -1.77269, 23.206095], [3.093298, 4.639257, 1.002921], [3.0925, 0.358989, 23.206095], [4.334221, 6.785591, 1.002921], [4.329766, 2.503778, 23.218346], [4.329766, 2.503778, 0.982997], [4.325311, -1.778036, 23.198422], [5.567032, 4.648567, 0.995248], [5.566234, 0.368299, 23.198422], [6.804175, 6.780246, 0.995248], [6.805841, 2.504668, 23.206095], [0.554578, 0.274939, 4.99335], [5.546044, 1.770163, 3.023222], [1.821139, 2.510525, 5.03663], [0.628802, 1.776515, 3.053133], [3.205192, 4.629032, 4.99335], [1.867677, 3.942524, 3.053133], [3.051529, 0.467241, 4.99335], [3.094166, 6.070648, 3.025511], [4.329766, 2.503778, 4.995074], [3.086298, 1.817257, 3.023222], [5.589923, 4.672939, 5.03663], [4.356956, 3.923913, 3.023222], [6.813837, 6.748235, 5.03663], [5.55042, 6.072539, 3.053133], [1.356725, -1.678507, 15.106758], [6.203522, 0.234343, 17.076887], [4.869883, 3.839346, 15.13667], [3.459219, 3.588715, 17.120167], [7.136722, 2.889405, 15.106758], [5.704623, 2.715225, 17.120167], [3.260251, -0.119931, 15.106758], [1.858566, -0.349718, 17.078611], [6.800966, 5.357274, 15.109048], [4.122676, -1.15915, 17.076887], [2.903072, 2.303748, 15.13667], [7.6055, 4.155896, 17.076887], [5.216344, 1.368239, 15.13667], [3.825457, 1.207394, 17.120167], [2.563706, 4.741177, 11.114885], [6.095826, 0.266379, 13.086458], [4.854928, 3.8263, 11.122559], [3.44701, 3.619842, 13.078785], [7.15044, 2.914531, 11.114885], [5.737685, 2.710235, 13.078785], [3.275152, -0.144374, 11.114885], [1.858566, -0.349718, 13.066533], [6.800966, 5.357274, 11.13481], [5.384381, 5.15193, 13.086458], [2.921848, 2.29732, 11.122559], [1.509092, 2.093025, 13.086458], [5.212523, 1.387713, 11.122559], [3.804604, 1.181256, 13.078785], [2.45601, 4.773212, 7.124457], [7.302807, 6.686062, 9.094585], [4.834076, 3.800162, 7.081176], [3.443188, 3.639317, 9.064674], [1.054032, 0.851659, 7.124457], [5.756461, 2.703808, 9.064674], [4.536856, 6.166706, 7.124457], [1.858566, -0.349718, 9.092295], [6.800966, 5.357274, 7.122733], [5.399281, 5.127486, 9.094585], [2.95491, 2.292331, 7.081176], [1.52281, 2.118151, 9.094585], [5.200313, 1.418841, 7.081176], [3.78965, 1.168209, 9.064674]]}}, {"cell": "Σ7(0001) twist boundary with one Rh", "site": "in place of one Co, 0.1 Å from site 1, with like sites only 2.26 Å apart, 13 neighbours at 2.34–3.05 Å and the next at 3.43, +0.8 µB", "energy_from_the_grain_eV": 0.082, "dft_version": "0.2.0", "k_mesh": [5, 5, 2], "energy_eV": -432329.7889376783, "stress_GPa": [[-2.3032, -0.0376, 0.1155], [-0.0376, -2.3225, 0.0925], [0.1155, 0.0925, -4.1443]], "total_site_moment_bohr_magnetons": 158.93, "start_made_by": "relaxation in the learned potential PET-OMat", "start_angstrom": {"symbols": ["Co", "Co", "Co", "Co", "Co", "Co", "Co", "Co", "Co", "Co", "Co", "Co", "Co", "Co", "Co", "Co", "Co", "Co", "Co", "Co", "Co", "Co", "Co", "Co", "Co", "Co", "Co", "Co", "Rh", "Co", "Co", "Co", "Co", "Co", "Co", "Co", "Co", "Co", "Co", "Co", "Co", "Co", "Co", "Co", "Co", "Co", "Co", "Co", "Co", "Co", "Co", "Co", "Co", "Co", "Co", "Co", "Co", "Co", "Co", "Co", "Co", "Co", "Co", "Co", "Co", "Co", "Co", "Co", "Co", "Co", "Co", "Co", "Co", "Co", "Co", "Co", "Co", "Co", "Co", "Co", "Co", "Co", "Co", "Co"], "cell": [[6.178, 2.140122, 0.0], [1.2356, 6.420366, 0.0], [1.2356, -3.56687, 24.167073]], "positions": [[3.105467, 3.236295, 21.175243], [8.095461, 4.733949, 19.211622], [3.099817, -1.06509, 21.14445], [1.836071, -1.741549, 19.167924], [4.29409, 1.082896, 21.174691], [3.061629, 0.336094, 19.164702], [5.56516, 3.188949, 21.175172], [4.322545, 2.501416, 19.208422], [5.555398, -1.064698, 21.172504], [5.594468, 4.536702, 19.208645], [6.781903, 1.063423, 21.14531], [5.443485, 0.374118, 19.207004], [8.022544, 3.230401, 21.146039], [6.832477, 2.49512, 19.167735], [0.609684, 0.366543, 0.990408], [8.029752, 4.640225, 23.190371], [1.842721, 2.504029, 0.983112], [1.845597, -1.773749, 23.197924], [3.083949, 4.63814, 0.992404], [3.082923, 0.357731, 23.197194], [4.323249, 6.784983, 0.988819], [4.319482, 2.50179, 23.210808], [4.318282, 2.502116, 0.970321], [4.314566, -1.779313, 23.189455], [5.5561, 4.646322, 0.979825], [5.555485, 0.366697, 23.18972], [6.795038, 6.779818, 0.979933], [6.795796, 2.503174, 23.197823], [0.562304, 0.288235, 5.073296], [5.524752, 1.762914, 2.994837], [1.829117, 2.531484, 5.029618], [0.618354, 1.786881, 3.030704], [3.205114, 4.594064, 4.983237], [1.856188, 3.942777, 3.039064], [3.091376, 0.456988, 4.96531], [3.093003, 6.063169, 3.0039], [4.281106, 2.491053, 4.986637], [3.071043, 1.815952, 3.004797], [5.558145, 4.700527, 5.016742], [4.345986, 3.917614, 3.006146], [6.78156, 6.711612, 5.032392], [5.542698, 6.068909, 3.022359], [1.370216, -1.675296, 15.118771], [6.216307, 0.238065, 17.087309], [4.883428, 3.843765, 15.148669], [3.471487, 3.592729, 17.129045], [7.149342, 2.892178, 15.116405], [5.712691, 2.719, 17.125733], [3.272429, -0.116286, 15.118902], [1.869105, -0.348114, 17.085365], [6.815559, 5.361018, 15.121229], [4.13878, -1.153049, 17.083391], [2.91695, 2.307694, 15.149339], [7.61846, 4.154514, 17.083141], [5.229911, 1.37149, 15.149663], [3.836903, 1.208775, 17.127622], [2.575483, 4.739122, 11.137115], [6.109493, 0.27183, 13.104795], [4.868451, 3.83678, 11.141326], [3.461314, 3.6245, 13.096562], [7.165604, 2.919594, 11.141805], [5.749254, 2.714744, 13.093899], [3.294194, -0.138922, 11.136334], [1.873054, -0.346473, 13.081544], [6.810607, 5.365618, 11.158927], [5.398181, 5.156103, 13.10516], [2.944858, 2.301882, 11.146379], [1.523492, 2.098782, 13.102868], [5.227491, 1.389351, 11.142881], [3.818404, 1.185298, 13.097593], [2.479181, 4.780876, 7.136428], [7.317015, 6.692175, 9.10559], [4.86207, 3.79233, 7.077808], [3.462263, 3.642338, 9.073982], [1.084029, 0.859801, 7.284074], [5.757847, 2.705532, 9.107228], [4.543596, 6.169876, 7.120374], [1.882942, -0.360434, 9.141838], [6.813796, 5.352509, 7.126864], [5.415662, 5.132431, 9.099863], [2.96004, 2.301359, 7.091054], [1.543033, 2.143648, 9.148898], [5.207393, 1.408065, 7.099446], [3.79884, 1.169099, 9.076454]]}, "relaxed_by_dft_angstrom": {"symbols": ["Co", "Co", "Co", "Co", "Co", "Co", "Co", "Co", "Co", "Co", "Co", "Co", "Co", "Co", "Co", "Co", "Co", "Co", "Co", "Co", "Co", "Co", "Co", "Co", "Co", "Co", "Co", "Co", "Rh", "Co", "Co", "Co", "Co", "Co", "Co", "Co", "Co", "Co", "Co", "Co", "Co", "Co", "Co", "Co", "Co", "Co", "Co", "Co", "Co", "Co", "Co", "Co", "Co", "Co", "Co", "Co", "Co", "Co", "Co", "Co", "Co", "Co", "Co", "Co", "Co", "Co", "Co", "Co", "Co", "Co", "Co", "Co", "Co", "Co", "Co", "Co", "Co", "Co", "Co", "Co", "Co", "Co", "Co", "Co"], "cell": [[6.178, 2.140122, 0.0], [1.2356, 6.420366, 0.0], [1.2356, -3.56687, 24.167073]], "positions": [[3.105152, 3.233538, 21.182543], [8.097035, 4.734543, 19.211003], [3.099733, -1.06711, 21.146216], [1.836699, -1.740609, 19.170348], [4.294478, 1.080759, 21.176807], [3.062526, 0.334424, 19.162528], [5.564868, 3.188709, 21.178841], [4.323985, 2.500645, 19.207643], [5.555986, -1.066299, 21.173601], [5.597356, 4.534893, 19.207027], [6.781942, 1.062355, 21.149565], [5.444049, 0.373433, 19.207575], [8.023071, 3.228617, 21.148735], [6.833068, 2.493986, 19.166499], [0.612241, 0.368812, 0.994754], [8.030995, 4.640597, 23.189383], [1.845834, 2.50498, 0.986425], [1.847627, -1.774037, 23.194333], [3.084988, 4.640034, 0.995367], [3.082809, 0.357509, 23.192517], [4.325553, 6.787093, 0.991216], [4.320033, 2.500685, 23.205947], [4.321464, 2.50185, 0.977399], [4.315561, -1.779801, 23.187408], [5.559067, 4.647428, 0.982839], [5.556404, 0.366453, 23.188199], [6.797454, 6.780778, 0.985261], [6.797093, 2.50285, 23.192618], [0.580043, 0.303402, 5.087617], [5.531028, 1.768096, 3.000602], [1.832395, 2.543523, 5.03476], [0.619308, 1.792164, 3.034883], [3.219315, 4.614504, 4.978405], [1.861395, 3.946795, 3.033369], [3.111459, 0.475651, 4.967365], [3.097026, 6.070497, 3.00754], [4.296402, 2.50855, 4.98193], [3.073924, 1.821924, 3.0005], [5.571869, 4.708742, 5.008514], [4.346827, 3.925563, 2.994937], [6.79648, 6.725024, 5.036572], [5.548484, 6.074588, 3.014125], [1.369583, -1.675497, 15.117524], [6.217024, 0.24022, 17.087907], [4.882916, 3.845187, 15.146539], [3.47201, 3.594565, 17.132727], [7.150082, 2.894232, 15.110642], [5.713541, 2.721111, 17.124583], [3.272093, -0.115732, 15.116266], [1.86916, -0.346757, 17.086107], [6.815458, 5.362228, 15.121613], [4.138806, -1.149868, 17.08384], [2.917897, 2.308333, 15.147575], [7.617656, 4.156869, 17.082694], [5.229833, 1.37366, 15.147724], [3.836618, 1.211884, 17.127567], [2.570228, 4.735046, 11.134535], [6.109787, 0.273075, 13.107316], [4.865357, 3.836205, 11.134962], [3.46279, 3.62474, 13.102154], [7.163147, 2.9169, 11.134697], [5.748719, 2.714682, 13.093675], [3.289772, -0.138406, 11.136172], [1.872865, -0.347647, 13.083491], [6.805376, 5.360824, 11.158331], [5.398695, 5.155464, 13.108436], [2.944194, 2.299834, 11.144835], [1.524595, 2.099276, 13.103234], [5.226915, 1.386819, 11.137529], [3.818104, 1.18453, 13.100547], [2.463537, 4.761863, 7.123522], [7.311354, 6.689184, 9.109], [4.856316, 3.783474, 7.063771], [3.457761, 3.636894, 9.066845], [1.076601, 0.851805, 7.310589], [5.743885, 2.697164, 9.111211], [4.521968, 6.147499, 7.11017], [1.876588, -0.373268, 9.142915], [6.801032, 5.341307, 7.125699], [5.41118, 5.126665, 9.098333], [2.953945, 2.285874, 7.086857], [1.539986, 2.145748, 9.160909], [5.184579, 1.39306, 7.104154], [3.78806, 1.157826, 9.077382]]}}, {"cell": "Σ7(0001) twist boundary with one Rh", "site": "in place of one Co, 0.1 Å from site 2, with like sites only 2.35 Å apart, 13 neighbours at 2.42–3.03 Å and the next at 3.49, +0.8 µB", "energy_from_the_grain_eV": 0.114, "dft_version": "0.2.0", "k_mesh": [5, 5, 2], "energy_eV": -432329.756416374, "stress_GPa": [[-2.3968, -0.1148, 0.0527], [-0.1148, -2.2894, -0.2432], [0.0527, -0.2432, -4.2207]], "total_site_moment_bohr_magnetons": 158.87, "start_made_by": "relaxation in the learned potential PET-OMat", "start_angstrom": {"symbols": ["Co", "Co", "Co", "Co", "Co", "Co", "Co", "Co", "Co", "Co", "Co", "Co", "Co", "Co", "Co", "Co", "Co", "Co", "Co", "Co", "Co", "Co", "Co", "Co", "Co", "Co", "Co", "Co", "Co", "Co", "Co", "Co", "Co", "Co", "Co", "Co", "Co", "Co", "Rh", "Co", "Co", "Co", "Co", "Co", "Co", "Co", "Co", "Co", "Co", "Co", "Co", "Co", "Co", "Co", "Co", "Co", "Co", "Co", "Co", "Co", "Co", "Co", "Co", "Co", "Co", "Co", "Co", "Co", "Co", "Co", "Co", "Co", "Co", "Co", "Co", "Co", "Co", "Co", "Co", "Co", "Co", "Co", "Co", "Co"], "cell": [[6.178, 2.140122, 0.0], [1.2356, 6.420366, 0.0], [1.2356, -3.56687, 24.167073]], "positions": [[3.127275, 3.222777, 21.174253], [8.122276, 4.712347, 19.208407], [3.124226, -1.081909, 21.145691], [1.855808, -1.750228, 19.167966], [4.316414, 1.068692, 21.175084], [3.081638, 0.318529, 19.168164], [5.58744, 3.175003, 21.174336], [4.340687, 2.491922, 19.207979], [5.580551, -1.080108, 21.171177], [5.621981, 4.526071, 19.205156], [6.804904, 1.049439, 21.146508], [5.463058, 0.360138, 19.211623], [8.043905, 3.213749, 21.144035], [6.844743, 2.482481, 19.163956], [0.637339, 0.34294, 0.991057], [8.05572, 4.622541, 23.188246], [1.874353, 2.482443, 0.981709], [1.871176, -1.791867, 23.199431], [3.109527, 4.617084, 0.987302], [3.106647, 0.340234, 23.196206], [4.34992, 6.766377, 0.988672], [4.345075, 2.485152, 23.208677], [4.349004, 2.480999, 0.971336], [4.341552, -1.796501, 23.189626], [5.584337, 4.62761, 0.98217], [5.581106, 0.348636, 23.190535], [6.822011, 6.763607, 0.981365], [6.821047, 2.486098, 23.199002], [0.619379, 0.21982, 4.979745], [5.566237, 1.755288, 3.020085], [1.884319, 2.494497, 5.02187], [0.663693, 1.743807, 3.018298], [3.159097, 4.572127, 4.980399], [1.87545, 3.918994, 3.03137], [3.060884, 0.446258, 4.97934], [3.119965, 6.037784, 3.005865], [4.339849, 2.456471, 5.011491], [3.109708, 1.793795, 3.012365], [5.60899, 4.634813, 5.068909], [4.361478, 3.894127, 2.994111], [6.851713, 6.766786, 5.044213], [5.573847, 6.065565, 3.017952], [1.348149, -1.660796, 15.11714], [6.196456, 0.254389, 17.080897], [4.860841, 3.857972, 15.147892], [3.451864, 3.597847, 17.124329], [7.12785, 2.906618, 15.11822], [5.69822, 2.729796, 17.126355], [3.251399, -0.10178, 15.118852], [1.852579, -0.33657, 17.085245], [6.790087, 5.376901, 15.120219], [4.11291, -1.145097, 17.088022], [2.89186, 2.321091, 15.147165], [7.589186, 4.173331, 17.08177], [5.205393, 1.387327, 15.148707], [3.813627, 1.221138, 17.129946], [2.551066, 4.770307, 11.138801], [6.083954, 0.287829, 13.103223], [4.842302, 3.850417, 11.143757], [3.435227, 3.641028, 13.094786], [7.137897, 2.938261, 11.137086], [5.725832, 2.731668, 13.095234], [3.260686, -0.119572, 11.133854], [1.84749, -0.327368, 13.083901], [6.79075, 5.381628, 11.153689], [5.372282, 5.174065, 13.101063], [2.907773, 2.319473, 11.145747], [1.495962, 2.114688, 13.103065], [5.198225, 1.410311, 11.146421], [3.79233, 1.202284, 13.09582], [2.455547, 4.818073, 7.137405], [7.29415, 6.716242, 9.120044], [4.786761, 3.808893, 7.182398], [3.412914, 3.664447, 9.10648], [1.008521, 0.888232, 7.124285], [5.742499, 2.724768, 9.096064], [4.528791, 6.202469, 7.146181], [1.844929, -0.317169, 9.104905], [6.817559, 5.398276, 7.174233], [5.385292, 5.158829, 9.122395], [2.942287, 2.308811, 7.104229], [1.508958, 2.135895, 9.115204], [5.19575, 1.437628, 7.10035], [3.778564, 1.196015, 9.087255]]}, "relaxed_by_dft_angstrom": {"symbols": ["Co", "Co", "Co", "Co", "Co", "Co", "Co", "Co", "Co", "Co", "Co", "Co", "Co", "Co", "Co", "Co", "Co", "Co", "Co", "Co", "Co", "Co", "Co", "Co", "Co", "Co", "Co", "Co", "Co", "Co", "Co", "Co", "Co", "Co", "Co", "Co", "Co", "Co", "Rh", "Co", "Co", "Co", "Co", "Co", "Co", "Co", "Co", "Co", "Co", "Co", "Co", "Co", "Co", "Co", "Co", "Co", "Co", "Co", "Co", "Co", "Co", "Co", "Co", "Co", "Co", "Co", "Co", "Co", "Co", "Co", "Co", "Co", "Co", "Co", "Co", "Co", "Co", "Co", "Co", "Co", "Co", "Co", "Co", "Co"], "cell": [[6.178, 2.140122, 0.0], [1.2356, 6.420366, 0.0], [1.2356, -3.56687, 24.167073]], "positions": [[3.126534, 3.222813, 21.177276], [8.12343, 4.715145, 19.206674], [3.123767, -1.081958, 21.147898], [1.855523, -1.749216, 19.166549], [4.317599, 1.070383, 21.179538], [3.081317, 0.319277, 19.170817], [5.588298, 3.175795, 21.175752], [4.342565, 2.494364, 19.206879], [5.580985, -1.079035, 21.172271], [5.623358, 4.527264, 19.205238], [6.805717, 1.050605, 21.151486], [5.462155, 0.360179, 19.212908], [8.044315, 3.213257, 21.144632], [6.845781, 2.483332, 19.15978], [0.636114, 0.340014, 0.992146], [8.056747, 4.62224, 23.183512], [1.873011, 2.48193, 0.983771], [1.872149, -1.792883, 23.194972], [3.108964, 4.614481, 0.987901], [3.106188, 0.339219, 23.191424], [4.348839, 6.763096, 0.993565], [4.347179, 2.484851, 23.203753], [4.349343, 2.477478, 0.972694], [4.342035, -1.796681, 23.184707], [5.584524, 4.625549, 0.987391], [5.581849, 0.348488, 23.188322], [6.822293, 6.758777, 0.981803], [6.821811, 2.4851, 23.19497], [0.617893, 0.21331, 4.980712], [5.565779, 1.74823, 3.013729], [1.875181, 2.485829, 5.014603], [0.660079, 1.735575, 3.01551], [3.151446, 4.561244, 4.983494], [1.872743, 3.913945, 3.03021], [3.055271, 0.440484, 4.985371], [3.119608, 6.031554, 3.008626], [4.341984, 2.451422, 5.004716], [3.109211, 1.787389, 3.003733], [5.613232, 4.630435, 5.074431], [4.355914, 3.891226, 2.988321], [6.840455, 6.755035, 5.043619], [5.56926, 6.061591, 3.017987], [1.346776, -1.661178, 15.11444], [6.198406, 0.254799, 17.083668], [4.859937, 3.857929, 15.145652], [3.452344, 3.598155, 17.123725], [7.128604, 2.905788, 15.116145], [5.697273, 2.730323, 17.125219], [3.252659, -0.102118, 15.119023], [1.853811, -0.335099, 17.086785], [6.790489, 5.376941, 15.120997], [4.11336, -1.144178, 17.088229], [2.892002, 2.320123, 15.145277], [7.588872, 4.174611, 17.081597], [5.204902, 1.387971, 15.147948], [3.813971, 1.221353, 17.134181], [2.553439, 4.77152, 11.139455], [6.084185, 0.288288, 13.106462], [4.843895, 3.849342, 11.138809], [3.435418, 3.641955, 13.097428], [7.137427, 2.940105, 11.138949], [5.725753, 2.731028, 13.099039], [3.261378, -0.119248, 11.131164], [1.84846, -0.32649, 13.089315], [6.793781, 5.38287, 11.149863], [5.372816, 5.174307, 13.101338], [2.90951, 2.320197, 11.146705], [1.495316, 2.114991, 13.106849], [5.196309, 1.410021, 11.144129], [3.792317, 1.202946, 13.100026], [2.459435, 4.82752, 7.134466], [7.296133, 6.723039, 9.122173], [4.780842, 3.814431, 7.194711], [3.408658, 3.667688, 9.112898], [1.010988, 0.899633, 7.118627], [5.744908, 2.727594, 9.096501], [4.534048, 6.211733, 7.155872], [1.84715, -0.312926, 9.104471], [6.819661, 5.405402, 7.178302], [5.388287, 5.16528, 9.132091], [2.942343, 2.315151, 7.090958], [1.513035, 2.136865, 9.116842], [5.200561, 1.448442, 7.086637], [3.783144, 1.204742, 9.087657]]}}, {"cell": "Σ7(0001) twist boundary with one Rh", "site": "in place of one Co, 0.0 Å from site 3, 12 neighbours at 2.46–2.54 Å and the next at 3.47, +0.8 µB", "energy_from_the_grain_eV": 0.132, "dft_version": "0.2.0", "k_mesh": [5, 5, 2], "energy_eV": -432329.7381773604, "stress_GPa": [[-2.3282, -0.0006, 0.0101], [-0.0006, -2.3271, -0.0267], [0.0101, -0.0267, -4.1999]], "total_site_moment_bohr_magnetons": 158.79, "start_made_by": "relaxation in the learned potential PET-OMat", "start_angstrom": {"symbols": ["Co", "Co", "Co", "Co", "Co", "Co", "Co", "Co", "Co", "Co", "Co", "Co", "Co", "Co", "Co", "Co", "Co", "Co", "Co", "Co", "Co", "Co", "Co", "Co", "Co", "Co", "Co", "Co", "Co", "Co", "Co", "Co", "Co", "Co", "Co", "Co", "Rh", "Co", "Co", "Co", "Co", "Co", "Co", "Co", "Co", "Co", "Co", "Co", "Co", "Co", "Co", "Co", "Co", "Co", "Co", "Co", "Co", "Co", "Co", "Co", "Co", "Co", "Co", "Co", "Co", "Co", "Co", "Co", "Co", "Co", "Co", "Co", "Co", "Co", "Co", "Co", "Co", "Co", "Co", "Co", "Co", "Co", "Co", "Co"], "cell": [[6.178, 2.140122, 0.0], [1.2356, 6.420366, 0.0], [1.2356, -3.56687, 24.167073]], "positions": [[3.115802, 3.238256, 21.173961], [8.107914, 4.734339, 19.208168], [3.111752, -1.064541, 21.143666], [1.848117, -1.739542, 19.165551], [4.304788, 1.084401, 21.173961], [3.071531, 0.33533, 19.165551], [5.575589, 3.191021, 21.173961], [4.33206, 2.50456, 19.207342], [5.56766, -1.06231, 21.172119], [5.610778, 4.540051, 19.208168], [6.793683, 1.065684, 21.143666], [5.455488, 0.379411, 19.208168], [8.033146, 3.232292, 21.143666], [6.840931, 2.497524, 19.165551], [0.621739, 0.372793, 0.985729], [8.042469, 4.640779, 23.190033], [1.852671, 2.502739, 0.982868], [1.857144, -1.771083, 23.19511], [3.090984, 4.637455, 0.985729], [3.094332, 0.358917, 23.19511], [4.341056, 6.783673, 0.985729], [4.33206, 2.50456, 23.208769], [4.33206, 2.50456, 0.969237], [4.326876, -1.77686, 23.190033], [5.570177, 4.652684, 0.982868], [5.569233, 0.369514, 23.190033], [6.808931, 6.778622, 0.982868], [6.809104, 2.505477, 23.19511], [0.613103, 0.279078, 4.969456], [5.565615, 1.763704, 2.988558], [1.796763, 2.492958, 5.058052], [0.622765, 1.782895, 3.049635], [3.176463, 4.676833, 4.969456], [1.869288, 3.933291, 3.049635], [3.028615, 0.417647, 4.969456], [3.09646, 6.07143, 2.983604], [4.33206, 2.50456, 5.019925], [3.073683, 1.806697, 2.988558], [5.589662, 4.705991, 5.058052], [4.356882, 3.943277, 2.988558], [6.845356, 6.735094, 5.058052], [5.561728, 6.077736, 3.049635], [1.359516, -1.677853, 15.117828], [6.206961, 0.23484, 17.083355], [4.872285, 3.840336, 15.147472], [3.46175, 3.589087, 17.126239], [7.138657, 2.889821, 15.117828], [5.706443, 2.716006, 17.126239], [3.262407, -0.118655, 15.117828], [1.86086, -0.348936, 17.084553], [6.80326, 5.358056, 15.120484], [4.124644, -1.157234, 17.083355], [2.905131, 2.304519, 15.147472], [7.606975, 4.155829, 17.083355], [5.218764, 1.368823, 15.147472], [3.827987, 1.208586, 17.126239], [2.56675, 4.744903, 11.136278], [6.098833, 0.266762, 13.102905], [4.858606, 3.828451, 11.145167], [3.449309, 3.620761, 13.094584], [7.154908, 2.91319, 11.136278], [5.740095, 2.710944, 13.094584], [3.274521, -0.144414, 11.136278], [1.86086, -0.348936, 13.084241], [6.80326, 5.358056, 11.155892], [5.386664, 5.15353, 13.102905], [2.922264, 2.298616, 11.145167], [1.510683, 2.093388, 13.102905], [5.215309, 1.386612, 11.145167], [3.806777, 1.181974, 13.094584], [2.472949, 4.761199, 7.132543], [7.313722, 6.682908, 9.119501], [4.836649, 3.822512, 7.146847], [3.443601, 3.640571, 9.098803], [1.037922, 0.846155, 7.132543], [5.760105, 2.705982, 9.098803], [4.542908, 6.186569, 7.132543], [1.86086, -0.348936, 9.101576], [6.80326, 5.358056, 7.143618], [5.400671, 5.137701, 9.119501], [2.938385, 2.28257, 7.146847], [1.517385, 2.113434, 9.119501], [5.221146, 1.408597, 7.146847], [3.792475, 1.167126, 9.098803]]}, "relaxed_by_dft_angstrom": {"symbols": ["Co", "Co", "Co", "Co", "Co", "Co", "Co", "Co", "Co", "Co", "Co", "Co", "Co", "Co", "Co", "Co", "Co", "Co", "Co", "Co", "Co", "Co", "Co", "Co", "Co", "Co", "Co", "Co", "Co", "Co", "Co", "Co", "Co", "Co", "Co", "Co", "Rh", "Co", "Co", "Co", "Co", "Co", "Co", "Co", "Co", "Co", "Co", "Co", "Co", "Co", "Co", "Co", "Co", "Co", "Co", "Co", "Co", "Co", "Co", "Co", "Co", "Co", "Co", "Co", "Co", "Co", "Co", "Co", "Co", "Co", "Co", "Co", "Co", "Co", "Co", "Co", "Co", "Co", "Co", "Co", "Co", "Co", "Co", "Co"], "cell": [[6.178, 2.140122, 0.0], [1.2356, 6.420366, 0.0], [1.2356, -3.56687, 24.167073]], "positions": [[3.115178, 3.237646, 21.178729], [8.108237, 4.736453, 19.208345], [3.111203, -1.064501, 21.145363], [1.84862, -1.739137, 19.164866], [4.305629, 1.084165, 21.178729], [3.070929, 0.335564, 19.164866], [5.575373, 3.191867, 21.178729], [4.33206, 2.50456, 19.206824], [5.56766, -1.06231, 21.175923], [5.612447, 4.538713, 19.208345], [6.793992, 1.066139, 21.145363], [5.453495, 0.378635, 19.208345], [8.033385, 3.231796, 21.145363], [6.841031, 2.496886, 19.164866], [0.621177, 0.374524, 0.989883], [8.042297, 4.639608, 23.18813], [1.853314, 2.503336, 0.98597], [1.857193, -1.770649, 23.189189], [3.089766, 4.636102, 0.989883], [3.093932, 0.358744, 23.189189], [4.342837, 6.783297, 0.989883], [4.33206, 2.50456, 23.204761], [4.33206, 2.50456, 0.974025], [4.325948, -1.776125, 23.18813], [5.570373, 4.651829, 0.98597], [5.570335, 0.369951, 23.18813], [6.808093, 6.77888, 0.98597], [6.809454, 2.505217, 23.189189], [0.61425, 0.270915, 4.968229], [5.56467, 1.761111, 2.985991], [1.797644, 2.499283, 5.057633], [0.623248, 1.784023, 3.045219], [3.182958, 4.681908, 4.968229], [1.868068, 3.933146, 3.045219], [3.020972, 0.420733, 4.968229], [3.09646, 6.07143, 2.976839], [4.33206, 2.50456, 5.033271], [3.07191, 1.808812, 2.985991], [5.594698, 4.702066, 5.057633], [4.3596, 3.943755, 2.985991], [6.839437, 6.732695, 5.057633], [5.562463, 6.076753, 3.045219], [1.358889, -1.67813, 15.116275], [6.207799, 0.234064, 17.084988], [4.871967, 3.840529, 15.146027], [3.462097, 3.588613, 17.126956], [7.13873, 2.890502, 15.116275], [5.705859, 2.715942, 17.126956], [3.262961, -0.119059, 15.116275], [1.86086, -0.348936, 17.085918], [6.80326, 5.358056, 15.120519], [4.124897, -1.156121, 17.084988], [2.905123, 2.304148, 15.146027], [7.605884, 4.155492, 17.084988], [5.21909, 1.369002, 15.146027], [3.828223, 1.209123, 17.126956], [2.567428, 4.745976, 11.135822], [6.099097, 0.266753, 13.105151], [4.859278, 3.826951, 11.141248], [3.449906, 3.620862, 13.097807], [7.1555, 2.912067, 11.135822], [5.739883, 2.710376, 13.097807], [3.273252, -0.144365, 11.135822], [1.86086, -0.348936, 13.089566], [6.80326, 5.358056, 11.154234], [5.386538, 5.153762, 13.105151], [2.923227, 2.299948, 11.141248], [1.510544, 2.093163, 13.105151], [5.213675, 1.38678, 11.141248], [3.806391, 1.182441, 13.097807], [2.47116, 4.752536, 7.123903], [7.317797, 6.68276, 9.125633], [4.831132, 3.825746, 7.146916], [3.441398, 3.637924, 9.101533], [1.031315, 0.852036, 7.123903], [5.758913, 2.709213, 9.101533], [4.551306, 6.18935, 7.123903], [1.86086, -0.348936, 9.089709], [6.80326, 5.358056, 7.147282], [5.398763, 5.141306, 9.125633], [2.938343, 2.276176, 7.146916], [1.515219, 2.109979, 9.125633], [5.226705, 1.411757, 7.146916], [3.795869, 1.166542, 9.101533]]}}], "run_times": ["r²SCAN lattice constants in the DFT code (2 atoms): 114 s on 16 vCPUs (AMD EPYC).", "r²SCAN equation of state in the DFT code (2 atoms): 35 s on 16 vCPUs (AMD EPYC).", "vibrations with the learned potential PET-OMat (96 atoms): 72 s on 16 vCPUs (AMD EPYC).", "search for sites, and vibrations, with the learned potential PET-OMat, 4 runs (80 to 96 atoms): 93 to 300 s each on 16 vCPUs (AMD EPYC).", "r²SCAN relaxation, 13 runs (80 to 96 atoms): 153 to 1,641 s each on 60 vCPUs (AMD EPYC, Intel Xeon).", "search for the boundary's structure with the learned potential PET-OMat, 3 runs (80 to 96 atoms): 78 to 117 s each on 16 vCPUs (Intel Xeon).", "r²SCAN relaxation (84 atoms): 2,105 s on 16 vCPUs (Intel Xeon)."]}